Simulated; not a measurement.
{"material": "TiH₂ on Si(110)", "family": "metallic compounds on silicon and germanium", "design": {"semiconductor": "Si", "face": "(110)", "contact": "TiH2"}, "name": "TiH₂ on Si(110)", "semiconductor": "Si", "semiconductor_face": "(110)", "contact": "TiH2", "contact_structure": "relaxed from COD 2310984", "contact_space_group": "I4/mmm", "spin": "none, so any magnetic order is left out", "terminating_element": null, "segregated_element": null, "method": "Periodic cells of alternating semiconductor and contact, each with two interfaces and its own orientation of the contact, which takes the strain. The learned potential PET-MAD chose each cell's endings and arrangement. Our DFT code then relaxed all but the semiconductor's middle in r²SCAN (PAW, 480 eV). A barrier joins r²SCAN's Fermi level to the bulk's HSE06 band edges through the electrostatic potential in that middle, with spin–orbit coupling in the valence edge. It and the interface energy are means of the cell's two interfaces. The interface energy is against the bulk semiconductor and the strained contact, whose strain energy is the learned potential's, at the chemical potentials given, which are in the middle of any range that is left free, and against the pure element for any added atoms. That with no reservoir has each cell at the potentials that favour it least, of those that the two crystals allow. A relaxation has settled once its forces are under 0.12 eV/Å and the next step promises under 0.03 eV, or once they are under 0.35 eV/Å and two steps have gained under 0.03 eV.", "check_against_measurements": {"summary": "This method failed its comparison with measurements on such contacts. Against published barriers of 12 compound contacts on Si and Ge, half of them sputtered nitrides and most with one reading, it was 0.30 eV off (root mean square). The difference between two contacts was 0.36 eV off, which is worse than the 0.26 eV of predicting none, and had the right sign in only 7 of 18 pairs that differ by 0.2 eV or more. Three of the nitrides, including the worst miss, had an amorphous layer at the interface, which the calculation lacks, but it fails without them too. SiGe and interface energies are unchecked. So these values are this method's, and aren't known to be a real contact's.", "properties": {}}, "notes": ["every interface is clean and at 0 K; the search lets the outer 3 to 4 Å of each crystal mix, which for a reactive metal can take up most or all of the contact, as that may be only 11 Å thick", "the search is short and can miss the lowest arrangement, and the barriers have no image lowering or band bending", "the k-mesh is shifted to leave out the zone's centre, so states at a band's very edge aren't sampled; a negative barrier means that the Fermi level lies in the band, and its size is rough", "VASP supplied the band edges' small steps from the k-mesh to the true extrema, and the spin–orbit shift"], "caution": "Some of these results are doubtful; see the notes after them.", "electron_barrier_eV": 0.4, "hole_barrier_eV": 0.72, "hse06_band_gap_eV": 1.12, "interface_energy_J_per_m2": 0.94, "interface_energy_with_no_reservoir_J_per_m2": 1.65, "values_are": "means over the cells", "cells_without_a_result": 0, "barrier_standard_error_eV": 0.07, "barrier_standard_error_is": "from the 0.14 eV by which such a contact's cells usually scatter", "chemical_potentials_against_the_elements_eV": {"Si": 0.0, "Ti": -0.82, "H": -0.41}, "cells": [{"contact_face": "(110)", "contact_strains_percent": [4.4, -5.5], "area_angstrom2": 83.7, "formula": "H90Si105Ti56", "electron_barrier_eV": 0.36, "hole_barrier_eV": 0.75, "interface_energy_J_per_m2": 0.77, "rough_electron_barriers_at_the_semiconductors_upper_and_lower_faces_from_the_field_in_its_middle_eV": [0.21, 0.52], "k_mesh": [4, 4, 1], "largest_force_eV_per_angstrom": 0.055, "relaxation_settled": true, "thickest_mixed_layer_angstrom": 1.5, "contact_atoms": 146, "contact_atoms_over_3.6_angstrom_from_the_semiconductors": 90, "structure_from_the_learned_potential": {"lattice_angstrom": [[7.693, 5.44, 0.0], [-7.693, 5.44, 0.0], [6.187, 0.51, 38.235]], "species": ["Ti", "Ti", "Ti", "Ti", "Ti", "Ti", "Ti", "Ti", "Ti", "H", "H", "H", "H", "H", "H", "H", "H", "H", "H", "H", "H", "H", "H", "H", "H", "H", "H", "Ti", "Ti", "Ti", "Ti", "Ti", "Ti", "Ti", "Ti", "Ti", "Si", "Si", "Si", "Si", "Si", "Si", "Si", "Si", "Ti", "Si", "Si", "Si", "Si", "Si", "Si", "Si", "Si", "Si", "Si", "Si", "Si", "Si", "Si", "Si", "Si", "Si", "Si", "Si", "Si", "Si", "Si", "Si", "Si", "Si", "Si", "Si", "Si", "Si", "Si", "Si", "Si", "Si", "Si", "Si", "Si", "Si", "Si", "Si", "Si", "Si", "Si", "Si", "Si", "Si", "Si", "Si", "Si", "Si", "Si", "Si", "Si", "Si", "Si", "Si", "Si", "Si", "Si", "Si", "Si", "Si", "Si", "Si", "Si", "Si", "Si", "Si", "Si", "Si", "Si", "Si", "Si", "Si", "Si", "Si", "Si", "Si", "Si", "Si", "Si", "Si", "Si", "Si", "Si", "Si", "Si", "Si", "Si", "Ti", "Si", "Si", "Si", "Si", "Si", "Si", "Si", "Si", "Si", "Ti", "Ti", "Ti", "Ti", "Ti", "Ti", "Ti", "Ti", "Ti", "H", "H", "H", "H", "H", "H", "H", "H", "H", "H", "H", "H", "H", "H", "H", "H", "H", "H", "Ti", "Ti", "Ti", "Ti", "Ti", "Ti", "Ti", "Ti", "Ti", "H", "H", "H", "H", "H", "H", "H", "H", "H", "H", "H", "H", "H", "H", "H", "H", "H", "H", "Ti", "Ti", "Ti", "Ti", "Ti", "Ti", "Ti", "Ti", "Ti", "H", "H", "H", "H", "H", "H", "H", "H", "H", "H", "H", "H", "H", "H", "H", "H", "H", "H", "Ti", "Ti", "Ti", "Ti", "Ti", "Ti", "Ti", "Ti", "Ti", "H", "H", "H", "H", "H", "H", "H", "H", "H", "H", "H", "H", "H", "H", "H", "H", "H", "H"], "cartesian_positions_angstrom": [[2.896, 3.413, -15.743], [1.193, 0.981, -15.729], [4.604, 5.841, -15.726], [-0.498, 9.45, -15.707], [-1.402, 2.808, -15.705], [-3.926, 4.599, -15.698], [2.021, 7.657, -15.697], [-2.193, 7.026, -15.7], [0.286, 5.233, -15.699], [-3.49, 7.961, -14.652], [1.585, 4.299, -14.651], [-0.125, 1.854, -14.636], [5.92, 4.963, -14.635], [-5.214, 5.515, -14.61], [3.311, 6.742, -14.609], [2.067, 2.187, -14.56], [3.725, 4.63, -14.559], [-2.654, 3.717, -14.535], [0.747, 8.539, -14.535], [0.337, 10.672, -14.509], [5.458, 7.021, -14.504], [-3.015, 5.783, -14.505], [-0.955, 6.127, -14.503], [1.111, 6.468, -14.505], [-0.596, 4.032, -14.488], [-1.309, 8.221, -14.491], [2.895, 8.845, -14.478], [0.728, 3.075, -13.469], [5.068, 3.746, -13.469], [-4.293, 6.728, -13.453], [2.394, 5.534, -13.452], [-6.082, 4.359, -13.366], [4.183, 7.899, -13.362], [6.746, 6.13, -13.367], [-1.819, 4.918, -13.254], [-0.084, 7.336, -13.256], [1.366, 1.209, -11.957], [4.431, 5.614, -11.955], [-3.986, 4.551, -11.762], [-2.324, 7.326, -11.762], [2.082, 7.715, -11.761], [0.422, 4.939, -11.764], [-0.486, 9.553, -11.723], [-1.416, 2.705, -11.719], [2.892, 3.413, -11.501], [-0.119, 10.728, -9.625], [-1.788, 1.522, -9.623], [-5.825, 6.644, -9.62], [3.912, 5.613, -9.62], [1.973, 6.933, -9.542], [-1.985, 6.706, -9.55], [-3.884, 5.326, -9.542], [0.075, 5.55, -9.55], [1.914, 2.722, -7.778], [3.867, 4.088, -7.78], [-1.945, 8.138, -7.694], [0.035, 4.114, -7.696], [-1.872, 2.759, -7.646], [-0.038, 9.492, -7.647], [1.922, 8.21, -7.616], [-3.831, 4.042, -7.62], [1.931, 6.789, -5.753], [-1.927, 6.794, -5.761], [-1.918, 1.353, -5.765], [1.93, 1.379, -5.801], [-3.847, 5.454, -5.751], [0.001, 0.012, -5.762], [0.011, 5.449, -5.759], [3.847, 5.425, -5.799], [-3.846, 4.08, -3.846], [0.0, 9.519, -3.846], [0.0, 4.08, -3.846], [3.846, 4.08, -3.846], [-1.923, 8.159, -3.846], [1.923, 2.72, -3.846], [1.923, 8.159, -3.846], [-1.923, 2.72, -3.846], [-1.923, 6.8, -1.923], [1.923, 1.36, -1.923], [1.923, 6.8, -1.923], [-1.923, 1.36, -1.923], [-7.693, 5.44, -1.923], [3.846, 5.44, -1.923], [-3.846, 5.44, -1.923], [0.0, 5.44, -1.923], [0.0, 9.519, 0.0], [3.846, 4.08, 0.0], [-3.846, 4.08, 0.0], [0.0, 4.08, 0.0], [1.923, 2.72, 0.0], [-1.923, 2.72, 0.0], [-1.923, 8.159, 0.0], [1.923, 8.159, 0.0], [1.923, 1.36, 1.923], [-1.923, 1.36, 1.923], [-1.923, 6.8, 1.923], [1.923, 6.8, 1.923], [3.846, 5.44, 1.923], [0.0, 5.44, 1.923], [-7.693, 5.44, 1.923], [-3.846, 5.44, 1.923], [3.846, 4.08, 3.846], [0.0, 4.08, 3.846], [0.0, 9.519, 3.846], [-3.846, 4.08, 3.846], [-1.923, 2.72, 3.846], [1.923, 8.159, 3.846], [1.923, 2.72, 3.846], [-1.923, 8.159, 3.846], [-1.921, 1.348, 5.743], [1.917, 6.789, 5.756], [1.923, 1.359, 5.793], [-1.94, 6.789, 5.778], [0.005, 5.45, 5.751], [-3.864, 5.445, 5.749], [3.856, 5.438, 5.779], [-0.008, 0.0, 5.789], [-1.905, 2.779, 7.582], [-3.903, 4.029, 7.608], [0.037, 4.038, 7.618], [1.866, 8.174, 7.646], [3.851, 4.087, 7.74], [-1.923, 8.149, 7.732], [-0.022, 9.544, 7.741], [1.941, 2.695, 7.743], [3.888, 5.704, 9.51], [-1.948, 6.508, 9.513], [0.056, 5.352, 9.513], [1.845, 6.81, 9.519], [-1.87, 1.556, 9.532], [-3.905, 5.26, 9.562], [7.233, 5.12, 9.838], [2.332, 1.67, 9.855], [-2.622, 8.896, 10.438], [-6.7, 5.995, 11.569], [-1.705, 2.544, 11.675], [-4.105, 4.238, 11.687], [-0.007, 4.74, 11.754], [1.758, 7.381, 11.762], [2.731, 3.072, 11.759], [-0.511, 8.953, 11.784], [4.136, 5.393, 11.877], [-2.236, 6.706, 11.897], [6.484, 5.758, 13.182], [0.508, 2.648, 13.257], [-2.823, 8.757, 13.289], [-4.545, 6.334, 13.33], [3.91, 7.551, 13.316], [1.45, 9.448, 13.346], [2.108, 5.114, 13.358], [-2.063, 4.559, 13.374], [-0.225, 6.901, 13.466], [0.087, 10.315, 14.412], [5.216, 6.622, 14.4], [1.816, 1.791, 14.418], [3.495, 4.204, 14.425], [-0.758, 3.579, 14.439], [2.673, 8.468, 14.485], [-1.564, 7.855, 14.494], [-0.364, 1.468, 14.482], [-3.314, 5.456, 14.506], [5.689, 4.565, 14.5], [-3.711, 7.557, 14.541], [1.332, 3.844, 14.538], [3.057, 6.33, 14.533], [-2.913, 3.306, 14.54], [-5.415, 5.184, 14.562], [0.973, 6.0, 14.578], [0.593, 8.209, 14.579], [-1.173, 5.709, 14.603], [-6.75, 6.057, 15.63], [4.368, 5.418, 15.62], [-1.626, 2.376, 15.629], [2.668, 2.998, 15.649], [-0.735, 9.101, 15.652], [-4.163, 4.234, 15.678], [-2.444, 6.661, 15.686], [0.088, 4.768, 15.693], [1.83, 7.256, 15.698], [3.103, 6.316, 16.76], [-2.886, 3.301, 16.756], [-1.172, 5.726, 16.777], [5.652, 4.53, 16.742], [-0.338, 1.497, 16.743], [1.391, 3.889, 16.767], [0.532, 8.167, 16.767], [-5.46, 5.148, 16.752], [-3.741, 7.551, 16.761], [3.524, 4.213, 16.829], [5.218, 6.619, 16.825], [-0.778, 3.569, 16.849], [-1.579, 7.874, 16.845], [0.112, 10.291, 16.84], [1.81, 1.796, 16.839], [0.957, 6.016, 16.848], [2.678, 8.468, 16.861], [-3.307, 5.44, 16.854], [6.505, 5.734, 17.935], [0.523, 2.692, 17.946], [2.243, 5.112, 17.945], [1.385, 9.379, 17.949], [-4.598, 6.347, 17.947], [-2.883, 8.763, 17.94], [3.952, 7.536, 17.943], [-2.035, 4.516, 17.949], [-0.315, 6.947, 17.95], [5.229, 6.631, 19.052], [-0.752, 3.608, 19.054], [0.965, 6.028, 19.053], [0.097, 10.271, 19.052], [1.811, 1.8, 19.055], [3.525, 4.212, 19.052], [2.671, 8.454, 19.051], [-3.311, 5.434, 19.051], [-1.601, 7.85, 19.049], [5.661, 4.524, 19.13], [-0.334, 1.491, 19.132], [1.384, 3.903, 19.128], [0.541, 8.156, 19.134], [-5.449, 5.137, 19.138], [-3.736, 7.55, 19.13], [3.098, 6.325, 19.127], [-2.888, 3.305, 19.13], [-1.172, 5.728, 19.128], [-6.745, 6.043, 20.244], [2.666, 3.01, 20.24], [4.375, 5.424, 20.238], [-4.16, 4.225, 20.238], [-2.453, 6.643, 20.238], [-0.754, 9.062, 20.239], [-1.608, 2.404, 20.239], [0.11, 4.82, 20.237], [1.827, 7.238, 20.239], [-0.334, 1.502, 21.356], [1.388, 3.914, 21.347], [3.106, 6.331, 21.354], [-5.446, 5.137, 21.327], [-3.737, 7.547, 21.331], [5.65, 4.516, 21.345], [-2.875, 3.319, 21.346], [-1.171, 5.727, 21.33], [0.536, 8.143, 21.326], [0.084, 10.277, 21.426], [1.8, 1.813, 21.431], [3.523, 4.216, 21.424], [2.694, 8.441, 21.421], [-3.299, 5.43, 21.427], [-1.608, 7.85, 21.429], [5.231, 6.633, 21.416], [-0.748, 3.611, 21.42], [0.98, 6.018, 21.424]]}, "structure_relaxed_in_r2scan": {"lattice_angstrom": [[7.693, 5.44, 0.0], [-7.693, 5.44, 0.0], [6.199, 0.507, 38.183]], "species": ["Ti", "Ti", "Ti", "Ti", "Ti", "Ti", "Ti", "Ti", "Ti", "H", "H", "H", "H", "H", "H", "H", "H", "H", "H", "H", "H", "H", "H", "H", "H", "H", "H", "Ti", "Ti", "Ti", "Ti", "Ti", "Ti", "Ti", "Ti", "Ti", "Si", "Si", "Si", "Si", "Si", "Si", "Si", "Si", "Ti", "Si", "Si", "Si", "Si", "Si", "Si", "Si", "Si", "Si", "Si", "Si", "Si", "Si", "Si", "Si", "Si", "Si", "Si", "Si", "Si", "Si", "Si", "Si", "Si", "Si", "Si", "Si", "Si", "Si", "Si", "Si", "Si", "Si", "Si", "Si", "Si", "Si", "Si", "Si", "Si", "Si", "Si", "Si", "Si", "Si", "Si", "Si", "Si", "Si", "Si", "Si", "Si", "Si", "Si", "Si", "Si", "Si", "Si", "Si", "Si", "Si", "Si", "Si", "Si", "Si", "Si", "Si", "Si", "Si", "Si", "Si", "Si", "Si", "Si", "Si", "Si", "Si", "Si", "Si", "Si", "Si", "Si", "Si", "Si", "Si", "Si", "Si", "Si", "Ti", "Si", "Si", "Si", "Si", "Si", "Si", "Si", "Si", "Si", "Ti", "Ti", "Ti", "Ti", "Ti", "Ti", "Ti", "Ti", "Ti", "H", "H", "H", "H", "H", "H", "H", "H", "H", "H", "H", "H", "H", "H", "H", "H", "H", "H", "Ti", "Ti", "Ti", "Ti", "Ti", "Ti", "Ti", "Ti", "Ti", "H", "H", "H", "H", "H", "H", "H", "H", "H", "H", "H", "H", "H", "H", "H", "H", "H", "H", "Ti", "Ti", "Ti", "Ti", "Ti", "Ti", "Ti", "Ti", "Ti", "H", "H", "H", "H", "H", "H", "H", "H", "H", "H", "H", "H", "H", "H", "H", "H", "H", "H", "Ti", "Ti", "Ti", "Ti", "Ti", "Ti", "Ti", "Ti", "Ti", "H", "H", "H", "H", "H", "H", "H", "H", "H", "H", "H", "H", "H", "H", "H", "H", "H", "H"], "cartesian_positions_angstrom": [[2.892, 3.409, -15.698], [1.187, 0.976, -15.743], [4.6, 5.835, -15.737], [-0.509, 9.442, -15.71], [-1.398, 2.805, -15.709], [-3.936, 4.596, -15.704], [2.023, 7.644, -15.699], [-2.212, 7.024, -15.705], [0.293, 5.223, -15.701], [-3.486, 7.952, -14.631], [1.575, 4.301, -14.629], [-0.123, 1.853, -14.652], [5.911, 4.955, -14.652], [-5.222, 5.515, -14.624], [3.314, 6.733, -14.62], [2.041, 2.178, -14.549], [3.743, 4.634, -14.545], [-2.66, 3.705, -14.56], [0.749, 8.54, -14.558], [0.335, 10.667, -14.526], [5.452, 7.022, -14.521], [-3.029, 5.79, -14.514], [-0.96, 6.123, -14.539], [1.115, 6.455, -14.51], [-0.59, 4.028, -14.51], [-1.322, 8.218, -14.514], [2.891, 8.842, -14.49], [0.689, 3.059, -13.47], [5.097, 3.751, -13.47], [-4.307, 6.705, -13.462], [2.398, 5.547, -13.458], [-6.091, 4.362, -13.389], [4.181, 7.886, -13.387], [6.742, 6.122, -13.39], [-1.819, 4.918, -13.296], [-0.098, 7.326, -13.297], [1.358, 1.202, -11.945], [4.433, 5.609, -11.947], [-3.995, 4.548, -11.798], [-2.313, 7.281, -11.803], [2.078, 7.704, -11.796], [0.397, 4.965, -11.804], [-0.468, 9.559, -11.758], [-1.439, 2.682, -11.759], [2.894, 3.41, -11.611], [-0.124, 10.71, -9.639], [-1.796, 1.526, -9.644], [-5.813, 6.636, -9.619], [3.888, 5.598, -9.623], [1.962, 6.941, -9.557], [-1.989, 6.705, -9.567], [-3.882, 5.3, -9.556], [0.068, 5.536, -9.568], [1.909, 2.716, -7.774], [3.862, 4.083, -7.772], [-1.954, 8.129, -7.699], [0.03, 4.108, -7.702], [-1.874, 2.743, -7.65], [-0.05, 9.492, -7.647], [1.912, 8.206, -7.622], [-3.834, 4.031, -7.623], [1.922, 6.79, -5.756], [-1.93, 6.794, -5.762], [-1.92, 1.351, -5.761], [1.93, 1.376, -5.801], [-3.845, 5.448, -5.757], [-0.001, 0.009, -5.762], [0.006, 5.442, -5.765], [3.841, 5.424, -5.801], [-3.846, 4.08, -3.846], [0.0, 9.519, -3.846], [0.0, 4.08, -3.846], [3.846, 4.08, -3.846], [-1.923, 8.159, -3.846], [1.923, 2.72, -3.846], [1.923, 8.159, -3.846], [-1.923, 2.72, -3.846], [-1.923, 6.8, -1.923], [1.923, 1.36, -1.923], [1.923, 6.8, -1.923], [-1.923, 1.36, -1.923], [-7.693, 5.44, -1.923], [3.846, 5.44, -1.923], [-3.846, 5.44, -1.923], [0.0, 5.44, -1.923], [0.0, 9.519, 0.0], [3.846, 4.08, 0.0], [-3.846, 4.08, 0.0], [0.0, 4.08, 0.0], [1.923, 2.72, 0.0], [-1.923, 2.72, 0.0], [-1.923, 8.159, 0.0], [1.923, 8.159, 0.0], [1.923, 1.36, 1.923], [-1.923, 1.36, 1.923], [-1.923, 6.8, 1.923], [1.923, 6.8, 1.923], [3.846, 5.44, 1.923], [0.0, 5.44, 1.923], [-7.693, 5.44, 1.923], [-3.846, 5.44, 1.923], [3.846, 4.08, 3.846], [0.0, 4.08, 3.846], [0.0, 9.519, 3.846], [-3.846, 4.08, 3.846], [-1.923, 2.72, 3.846], [1.923, 8.159, 3.846], [1.923, 2.72, 3.846], [-1.923, 8.159, 3.846], [-1.927, 1.357, 5.751], [1.915, 6.808, 5.769], [1.912, 1.366, 5.787], [-1.94, 6.776, 5.768], [0.018, 5.454, 5.747], [-3.881, 5.455, 5.737], [3.85, 5.44, 5.785], [-0.015, -0.006, 5.804], [-1.932, 2.839, 7.558], [-3.931, 4.071, 7.606], [0.045, 4.045, 7.608], [1.853, 8.182, 7.674], [3.851, 4.092, 7.752], [-1.92, 8.131, 7.71], [-0.036, 9.567, 7.791], [1.937, 2.686, 7.749], [3.929, 5.726, 9.512], [-1.922, 6.485, 9.501], [0.072, 5.321, 9.53], [1.858, 6.801, 9.551], [-1.872, 1.67, 9.516], [-3.912, 5.274, 9.586], [7.1, 5.173, 9.859], [2.293, 1.688, 9.884], [-2.473, 8.915, 10.398], [-6.729, 5.944, 11.542], [-1.643, 2.511, 11.708], [-4.097, 4.25, 11.726], [0.006, 4.709, 11.788], [1.773, 7.381, 11.809], [2.796, 3.091, 11.781], [-0.463, 8.766, 11.83], [4.177, 5.334, 11.848], [-2.107, 6.723, 11.892], [6.514, 5.674, 13.147], [0.549, 2.584, 13.261], [-2.768, 8.725, 13.262], [-4.517, 6.382, 13.296], [3.947, 7.522, 13.307], [1.471, 9.457, 13.35], [2.138, 5.08, 13.34], [-2.054, 4.526, 13.374], [-0.182, 6.822, 13.549], [0.124, 10.291, 14.409], [5.251, 6.589, 14.374], [1.848, 1.777, 14.404], [3.527, 4.187, 14.401], [-0.741, 3.543, 14.436], [2.707, 8.458, 14.473], [-1.524, 7.818, 14.491], [-0.348, 1.427, 14.463], [-3.292, 5.453, 14.474], [5.714, 4.52, 14.483], [-3.673, 7.554, 14.52], [1.371, 3.821, 14.519], [3.093, 6.307, 14.514], [-2.893, 3.286, 14.533], [-5.387, 5.196, 14.538], [1.039, 5.949, 14.599], [0.62, 8.178, 14.576], [-1.165, 5.656, 14.616], [-6.723, 6.044, 15.622], [4.393, 5.395, 15.594], [-1.616, 2.348, 15.618], [2.701, 2.986, 15.614], [-0.709, 9.074, 15.634], [-4.147, 4.238, 15.659], [-2.425, 6.636, 15.68], [0.116, 4.719, 15.689], [1.871, 7.24, 15.683], [3.128, 6.294, 16.737], [-2.874, 3.29, 16.733], [-1.15, 5.699, 16.762], [5.677, 4.514, 16.71], [-0.322, 1.477, 16.719], [1.422, 3.868, 16.745], [0.561, 8.148, 16.75], [-5.437, 5.144, 16.738], [-3.722, 7.541, 16.735], [3.544, 4.202, 16.801], [5.227, 6.604, 16.806], [-0.771, 3.549, 16.83], [-1.564, 7.855, 16.826], [0.125, 10.277, 16.815], [1.832, 1.793, 16.811], [0.98, 5.996, 16.828], [2.693, 8.467, 16.834], [-3.296, 5.429, 16.841], [6.515, 5.718, 17.905], [0.534, 2.674, 17.914], [2.262, 5.091, 17.917], [1.403, 9.373, 17.919], [-4.582, 6.345, 17.924], [-2.863, 8.751, 17.903], [3.956, 7.528, 17.911], [-2.026, 4.495, 17.925], [-0.295, 6.925, 17.922], [5.237, 6.623, 19.013], [-0.743, 3.591, 19.022], [0.981, 6.012, 19.024], [0.111, 10.262, 19.016], [1.822, 1.794, 19.024], [3.543, 4.203, 19.017], [2.681, 8.449, 19.02], [-3.302, 5.422, 19.02], [-1.583, 7.842, 19.013], [5.671, 4.514, 19.097], [-0.326, 1.482, 19.099], [1.394, 3.892, 19.098], [0.551, 8.149, 19.099], [-5.44, 5.132, 19.105], [-3.722, 7.549, 19.098], [3.104, 6.318, 19.096], [-2.887, 3.297, 19.102], [-1.162, 5.714, 19.097], [-6.736, 6.028, 20.204], [2.68, 3.002, 20.204], [4.387, 5.418, 20.196], [-4.16, 4.219, 20.204], [-2.442, 6.632, 20.191], [-0.736, 9.054, 20.2], [-1.607, 2.391, 20.202], [0.118, 4.801, 20.202], [1.832, 7.236, 20.199], [-0.325, 1.493, 21.309], [1.397, 3.905, 21.306], [3.112, 6.326, 21.305], [-5.447, 5.122, 21.296], [-3.722, 7.543, 21.287], [5.665, 4.514, 21.299], [-2.875, 3.308, 21.3], [-1.167, 5.714, 21.285], [0.55, 8.147, 21.294], [0.103, 10.263, 21.389], [1.809, 1.803, 21.376], [3.533, 4.213, 21.378], [2.688, 8.442, 21.385], [-3.293, 5.425, 21.374], [-1.6, 7.843, 21.371], [5.237, 6.625, 21.38], [-0.741, 3.598, 21.378], [0.986, 6.014, 21.37]]}}, {"contact_face": "(101)", "contact_strains_percent": [2.1, -2.4], "area_angstrom2": 83.7, "formula": "H107Si105Ti62", "electron_barrier_eV": 0.35, "hole_barrier_eV": 0.77, "interface_energy_J_per_m2": 1.08, "k_mesh": [6, 2, 1], "largest_force_eV_per_angstrom": 0.053, "relaxation_settled": true, "thickest_mixed_layer_angstrom": 0.4, "contact_atoms": 169, "contact_atoms_over_3.6_angstrom_from_the_semiconductors": 121, "structure_from_the_learned_potential": {"lattice_angstrom": [[0.0, 5.44, 0.0], [-15.386, 0.0, 0.0], [1.054, -2.304, 40.338]], "species": ["Ti", "Ti", "Ti", "Ti", "Ti", "Ti", "Ti", "Ti", "Ti", "Ti", "H", "H", "H", "H", "H", "H", "H", "H", "H", "H", "H", "H", "H", "H", "H", "H", "H", "H", "H", "H", "Ti", "Ti", "Ti", "Ti", "H", "Ti", "Ti", "Ti", "Ti", "Ti", "H", "Ti", "H", "H", "H", "H", "H", "Si", "Si", "Si", "Si", "Si", "Si", "Ti", "Si", "Si", "Si", "Si", "Si", "Si", "Si", "Si", "Si", "Si", "Si", "Si", "Si", "Si", "Si", "Si", "Si", "Si", "Si", "Si", "Si", "Si", "Si", "Si", "Si", "Si", "Si", "Si", "Si", "Si", "Si", "Si", "Si", "Si", "Si", "Si", "Si", "Si", "Si", "Si", "Si", "Si", "Si", "Si", "Si", "Si", "Si", "Si", "Si", "Si", "Si", "Si", "Si", "Si", "Si", "Si", "Si", "Si", "Si", "Si", "Si", "Si", "Si", "Si", "Si", "Si", "Si", "Si", "Si", "Si", "Si", "Si", "Si", "Si", "Si", "Si", "Si", "Si", "Si", "Si", "Si", "Si", "Si", "Si", "Si", "Si", "Si", "Si", "Si", "Si", "Si", "Si", "Si", "Ti", "Si", "Si", "Si", "Si", "Si", "Si", "Ti", "Ti", "Ti", "Ti", "Ti", "Ti", "Ti", "Ti", "Ti", "Ti", "H", "H", "H", "H", "H", "H", "H", "H", "H", "H", "H", "H", "H", "H", "H", "H", "H", "H", "H", "H", "Ti", "Ti", "Ti", "Ti", "Ti", "Ti", "Ti", "Ti", "Ti", "Ti", "H", "H", "H", "H", "H", "H", "H", "H", "H", "H", "H", "H", "H", "H", "H", "H", "H", "H", "H", "H", "Ti", "Ti", "Ti", "Ti", "Ti", "Ti", "Ti", "Ti", "Ti", "Ti", "H", "H", "H", "H", "H", "H", "H", "H", "H", "H", "H", "H", "H", "H", "H", "H", "H", "H", "H", "H", "Ti", "Ti", "Ti", "Ti", "Ti", "Ti", "Ti", "Ti", "Ti", "Ti", "H", "H", "H", "H", "H", "H", "H", "H", "H", "H", "H", "H", "H", "H", "H", "H", "H", "H", "H", "H"], "cartesian_positions_angstrom": [[-6.109, 5.221, -16.536], [-7.647, 2.516, -16.572], [-9.182, 5.218, -16.565], [-4.506, 2.524, -16.46], [-10.762, 2.488, -16.523], [-2.965, 5.281, -16.367], [-12.289, 5.23, -16.447], [-1.45, 2.548, -16.295], [-15.308, 5.272, -16.306], [-13.789, 2.518, -16.349], [-6.095, 1.605, -15.945], [-4.538, 4.34, -15.88], [-10.724, 4.3, -15.904], [-9.187, 1.592, -15.931], [-7.651, 4.307, -15.873], [-2.995, 1.627, -15.664], [-12.257, 1.58, -15.721], [-1.451, 4.341, -15.629], [-13.792, 4.309, -15.662], [-15.312, 1.622, -15.566], [-7.602, 2.559, -14.669], [-6.097, 5.246, -14.631], [-4.467, 2.54, -14.554], [-9.122, 5.261, -14.631], [-10.801, 2.525, -14.593], [-2.983, 5.274, -14.466], [-12.289, 5.255, -14.522], [-1.519, 2.472, -14.406], [-13.753, 2.465, -14.445], [-15.321, 5.247, -14.383], [-6.043, 1.63, -14.056], [-4.566, 4.362, -13.998], [-10.696, 4.364, -14.025], [-9.218, 1.645, -14.018], [-15.331, 3.348, -13.805], [-7.564, 4.335, -13.884], [-1.515, 4.293, -13.683], [-12.259, 1.589, -13.754], [-13.751, 4.279, -13.7], [-3.012, 1.6, -13.693], [-9.16, 3.453, -13.711], [-15.319, 1.548, -13.596], [-7.607, 0.787, -13.367], [-4.626, 0.683, -13.257], [-10.654, 0.664, -13.293], [-1.514, 0.616, -13.091], [-13.736, 0.604, -13.112], [-5.744, 3.138, -12.067], [-3.562, 4.13, -11.671], [-9.756, 2.754, -11.67], [-11.739, 4.079, -11.663], [-13.589, 2.624, -11.557], [-1.733, 2.647, -11.538], [-7.603, 1.468, -11.618], [-15.34, 4.24, -11.494], [-7.795, 4.153, -11.334], [-5.739, 1.405, -9.764], [-3.809, 5.455, -9.711], [-11.565, 5.416, -9.692], [-9.648, 1.352, -9.667], [-13.459, 1.369, -9.584], [-1.888, 1.377, -9.576], [-15.367, 5.47, -9.525], [-7.669, 0.022, -9.42], [-5.732, 2.708, -7.769], [-3.842, 4.118, -7.744], [-9.639, 2.709, -7.723], [-11.537, 4.1, -7.725], [-13.447, 2.734, -7.672], [-1.927, 2.75, -7.674], [-15.375, 4.076, -7.652], [-7.685, 4.02, -7.61], [-13.45, 1.357, -5.764], [-9.616, 1.362, -5.78], [-5.755, 1.374, -5.799], [-1.933, 1.364, -5.769], [-11.532, -0.004, -5.779], [-7.682, 0.012, -5.75], [-3.85, -0.002, -5.784], [0.0, 0.015, -5.754], [-11.539, 4.08, -3.846], [-7.693, 4.08, -3.846], [-3.846, 4.08, -3.846], [0.0, 4.08, -3.846], [-9.616, 2.72, -3.846], [-5.77, 2.72, -3.846], [-1.923, 2.72, -3.846], [-13.462, 2.72, -3.846], [-9.616, 1.36, -1.923], [-5.77, 1.36, -1.923], [-1.923, 1.36, -1.923], [-13.462, 1.36, -1.923], [-7.693, 0.0, -1.923], [-3.846, 0.0, -1.923], [0.0, 0.0, -1.923], [-11.539, 0.0, -1.923], [-7.693, 4.08, 0.0], [-3.846, 4.08, 0.0], [0.0, 4.08, 0.0], [-11.539, 4.08, 0.0], [-5.77, 2.72, 0.0], [-1.923, 2.72, 0.0], [-13.462, 2.72, 0.0], [-9.616, 2.72, 0.0], [-5.77, 1.36, 1.923], [-1.923, 1.36, 1.923], [-13.462, 1.36, 1.923], [-9.616, 1.36, 1.923], [-3.846, 0.0, 1.923], [0.0, 0.0, 1.923], [-11.539, 0.0, 1.923], [-7.693, 0.0, 1.923], [-3.846, 4.08, 3.846], [0.0, 4.08, 3.846], [-11.539, 4.08, 3.846], [-7.693, 4.08, 3.846], [-1.923, 2.72, 3.846], [-13.462, 2.72, 3.846], [-9.616, 2.72, 3.846], [-5.77, 2.72, 3.846], [-1.928, 1.369, 5.826], [-13.489, 1.35, 5.757], [-9.622, 1.345, 5.73], [-5.755, 1.347, 5.753], [-0.025, -0.02, 5.805], [-11.555, 0.012, 5.748], [-7.692, 0.012, 5.747], [-3.834, -0.019, 5.802], [-9.629, 2.73, 7.607], [-5.795, 2.732, 7.646], [-13.461, 2.734, 7.653], [-11.545, 4.072, 7.639], [-7.712, 4.069, 7.636], [-3.864, 4.068, 7.756], [-0.005, 4.074, 7.766], [-1.934, 2.708, 7.813], [-9.634, 1.34, 9.479], [-13.404, 1.38, 9.549], [-5.856, 1.372, 9.538], [-11.527, 5.405, 9.561], [-7.74, 5.405, 9.556], [-3.922, 0.026, 9.666], [-15.337, 0.033, 9.681], [-1.944, 1.496, 9.869], [-9.642, 2.506, 11.478], [-13.371, 2.483, 11.59], [-5.891, 2.483, 11.573], [-1.934, 5.099, 11.724], [-11.375, 4.233, 11.592], [-7.903, 4.228, 11.582], [-4.562, 4.575, 11.768], [-14.693, 4.581, 11.787], [-3.195, 2.408, 11.884], [-0.656, 2.42, 11.906], [-8.007, 1.21, 13.322], [-11.269, 1.218, 13.342], [-4.818, 1.182, 13.564], [-14.432, 1.195, 13.594], [-9.635, 3.988, 13.52], [-6.385, 3.968, 13.576], [-12.874, 3.978, 13.607], [-1.932, 1.348, 13.95], [-3.376, 4.007, 13.973], [-0.487, 4.021, 13.998], [-9.64, 0.389, 13.991], [-6.476, 0.349, 14.112], [-12.79, 0.356, 14.156], [-11.239, 3.012, 14.113], [-8.035, 3.005, 14.086], [-4.94, 2.966, 14.323], [-14.319, 2.979, 14.367], [-3.418, 0.358, 14.511], [-0.45, 0.371, 14.542], [-1.933, 3.074, 14.646], [-8.099, 1.203, 15.278], [-11.202, 1.219, 15.302], [-9.651, 3.922, 15.406], [-5.008, 1.216, 15.536], [-14.272, 1.244, 15.579], [-6.55, 3.914, 15.475], [-12.739, 3.942, 15.515], [-1.942, 1.28, 15.868], [-3.484, 3.969, 15.846], [-0.404, 3.988, 15.873], [-9.655, 0.299, 15.988], [-8.116, 2.983, 16.023], [-11.184, 2.999, 16.057], [-6.594, 0.289, 16.069], [-12.701, 0.315, 16.13], [-5.059, 3.0, 16.234], [-14.221, 3.027, 16.288], [-3.521, 0.346, 16.395], [-0.37, 0.363, 16.432], [-1.945, 3.076, 16.512], [-9.651, 2.067, 16.687], [-8.137, 4.792, 16.688], [-11.165, 4.806, 16.732], [-6.615, 2.061, 16.75], [-12.675, 2.086, 16.823], [-5.09, 4.819, 16.858], [-14.196, 4.843, 16.934], [-3.526, 2.143, 16.991], [-0.368, 2.16, 17.039], [-1.947, 4.901, 17.06], [-12.71, 0.295, 18.072], [-14.238, 3.041, 18.202], [-0.391, 0.339, 18.316], [-1.945, 3.056, 18.373], [-3.506, 0.308, 18.276], [-5.058, 2.991, 18.138], [-6.603, 0.246, 18.005], [-8.137, 2.957, 17.957], [-9.665, 0.248, 17.937], [-11.189, 2.987, 17.997], [-12.697, 2.088, 18.762], [-14.216, 4.842, 18.851], [-0.375, 2.148, 18.94], [-1.949, 4.873, 18.949], [-3.524, 2.119, 18.882], [-5.081, 4.795, 18.761], [-6.619, 2.041, 18.671], [-8.149, 4.752, 18.613], [-9.67, 2.038, 18.625], [-11.182, 4.781, 18.668], [-11.176, 1.128, 19.358], [-12.687, 3.882, 19.433], [-14.215, 1.199, 19.513], [-0.38, 3.953, 19.556], [-1.949, 1.237, 19.545], [-3.523, 3.927, 19.48], [-5.083, 1.156, 19.392], [-6.625, 3.84, 19.319], [-8.151, 1.103, 19.291], [-9.666, 3.829, 19.305], [-12.723, 2.088, 20.697], [-14.242, 4.837, 20.776], [-0.387, 2.128, 20.838], [-1.937, 4.832, 20.837], [-3.492, 2.08, 20.772], [-5.05, 4.766, 20.671], [-6.605, 2.023, 20.593], [-8.15, 4.737, 20.556], [-9.682, 2.028, 20.568], [-11.204, 4.773, 20.616], [-12.717, 3.883, 21.371], [-14.235, 1.193, 21.448], [-0.383, 3.933, 21.473], [-1.934, 1.202, 21.451], [-3.5, 3.887, 21.382], [-5.057, 1.131, 21.295], [-6.611, 3.828, 21.229], [-8.155, 1.097, 21.214], [-9.684, 3.824, 21.238], [-11.205, 1.128, 21.297], [-11.197, 2.92, 21.966], [-12.714, 0.233, 22.046], [-14.239, 2.986, 22.1], [-0.39, 0.286, 22.113], [-1.94, 3.001, 22.066], [-3.499, 0.252, 21.986], [-5.063, 2.937, 21.912], [-6.611, 0.193, 21.865], [-8.145, 2.898, 21.866], [-9.676, 0.18, 21.9], [-12.753, 3.876, 23.299], [-14.256, 1.17, 23.366], [-0.377, 3.905, 23.377], [-1.904, 1.171, 23.344], [-3.469, 3.85, 23.276], [-5.02, 1.113, 23.196], [-6.59, 3.835, 23.143], [-8.158, 1.104, 23.135], [-9.697, 3.821, 23.166], [-11.238, 1.128, 23.225]]}, "structure_relaxed_in_r2scan": {"lattice_angstrom": [[0.0, 5.44, 0.0], [-15.386, 0.0, 0.0], [1.054, -2.254, 40.329]], "species": ["Ti", "Ti", "Ti", "Ti", "Ti", "Ti", "Ti", "Ti", "Ti", "Ti", "H", "H", "H", "H", "H", "H", "H", "H", "H", "H", "H", "H", "H", "H", "H", "H", "H", "H", "H", "H", "Ti", "Ti", "Ti", "Ti", "H", "Ti", "Ti", "Ti", "Ti", "Ti", "H", "Ti", "H", "H", "H", "H", "H", "Si", "Si", "Si", "Si", "Si", "Si", "Ti", "Si", "Si", "Si", "Si", "Si", "Si", "Si", "Si", "Si", "Si", "Si", "Si", "Si", "Si", "Si", "Si", "Si", "Si", "Si", "Si", "Si", "Si", "Si", "Si", "Si", "Si", "Si", "Si", "Si", "Si", "Si", "Si", "Si", "Si", "Si", "Si", "Si", "Si", "Si", "Si", "Si", "Si", "Si", "Si", "Si", "Si", "Si", "Si", "Si", "Si", "Si", "Si", "Si", "Si", "Si", "Si", "Si", "Si", "Si", "Si", "Si", "Si", "Si", "Si", "Si", "Si", "Si", "Si", "Si", "Si", "Si", "Si", "Si", "Si", "Si", "Si", "Si", "Si", "Si", "Si", "Si", "Si", "Si", "Si", "Si", "Si", "Si", "Si", "Si", "Si", "Si", "Si", "Si", "Ti", "Si", "Si", "Si", "Si", "Si", "Si", "Ti", "Ti", "Ti", "Ti", "Ti", "Ti", "Ti", "Ti", "Ti", "Ti", "H", "H", "H", "H", "H", "H", "H", "H", "H", "H", "H", "H", "H", "H", "H", "H", "H", "H", "H", "H", "Ti", "Ti", "Ti", "Ti", "Ti", "Ti", "Ti", "Ti", "Ti", "Ti", "H", "H", "H", "H", "H", "H", "H", "H", "H", "H", "H", "H", "H", "H", "H", "H", "H", "H", "H", "H", "Ti", "Ti", "Ti", "Ti", "Ti", "Ti", "Ti", "Ti", "Ti", "Ti", "H", "H", "H", "H", "H", "H", "H", "H", "H", "H", "H", "H", "H", "H", "H", "H", "H", "H", "H", "H", "Ti", "Ti", "Ti", "Ti", "Ti", "Ti", "Ti", "Ti", "Ti", "Ti", "H", "H", "H", "H", "H", "H", "H", "H", "H", "H", "H", "H", "H", "H", "H", "H", "H", "H", "H", "H"], "cartesian_positions_angstrom": [[-6.08, 5.198, -16.551], [-7.631, 2.5, -16.586], [-9.172, 5.192, -16.565], [-4.486, 2.5, -16.458], [-10.753, 2.465, -16.492], [-2.95, 5.25, -16.353], [-12.269, 5.21, -16.399], [-1.426, 2.51, -16.271], [-15.283, 5.237, -16.264], [-13.775, 2.485, -16.303], [-6.082, 1.584, -15.956], [-4.524, 4.311, -15.859], [-10.704, 4.278, -15.875], [-9.164, 1.573, -15.952], [-7.634, 4.291, -15.904], [-2.977, 1.597, -15.657], [-12.242, 1.563, -15.682], [-1.436, 4.313, -15.612], [-13.77, 4.29, -15.627], [-15.295, 1.593, -15.567], [-7.588, 2.54, -14.68], [-6.083, 5.241, -14.629], [-4.463, 2.548, -14.548], [-9.104, 5.261, -14.633], [-10.786, 2.551, -14.56], [-2.977, 5.265, -14.45], [-12.264, 5.256, -14.477], [-1.49, 2.465, -14.374], [-13.737, 2.46, -14.393], [-15.305, 5.21, -14.352], [-6.011, 1.619, -14.073], [-4.575, 4.363, -13.977], [-10.663, 4.387, -13.994], [-9.204, 1.664, -14.042], [-15.314, 3.347, -13.624], [-7.527, 4.308, -13.873], [-1.537, 4.267, -13.653], [-12.226, 1.628, -13.669], [-13.708, 4.253, -13.653], [-3.01, 1.63, -13.659], [-9.149, 3.448, -13.599], [-15.307, 1.516, -13.534], [-7.584, 0.755, -13.407], [-4.626, 0.683, -13.22], [-10.61, 0.68, -13.262], [-1.534, 0.595, -13.067], [-13.697, 0.585, -13.066], [-5.735, 3.068, -12.062], [-3.544, 4.086, -11.691], [-9.866, 2.664, -11.691], [-11.783, 4.058, -11.691], [-13.68, 2.591, -11.54], [-1.671, 2.614, -11.534], [-7.643, 1.421, -11.688], [-15.354, 4.297, -11.519], [-7.89, 4.092, -11.378], [-5.731, 1.43, -9.81], [-3.803, 5.46, -9.749], [-11.608, 5.378, -9.696], [-9.705, 1.335, -9.675], [-13.475, 1.378, -9.544], [-1.889, 1.389, -9.55], [-15.379, 5.469, -9.511], [-7.687, 0.028, -9.49], [-5.748, 2.712, -7.801], [-3.86, 4.136, -7.761], [-9.652, 2.708, -7.744], [-11.556, 4.093, -7.71], [-13.458, 2.731, -7.641], [-1.949, 2.759, -7.661], [-15.388, 4.069, -7.638], [-7.698, 4.04, -7.653], [-13.458, 1.35, -5.748], [-9.619, 1.367, -5.788], [-5.766, 1.383, -5.815], [-1.943, 1.365, -5.764], [-11.533, -0.001, -5.776], [-7.688, 0.008, -5.766], [-3.862, 0.0, -5.79], [-0.009, 0.016, -5.751], [-11.539, 4.08, -3.846], [-7.693, 4.08, -3.846], [-3.846, 4.08, -3.846], [0.0, 4.08, -3.846], [-9.616, 2.72, -3.846], [-5.77, 2.72, -3.846], [-1.923, 2.72, -3.846], [-13.462, 2.72, -3.846], [-9.616, 1.36, -1.923], [-5.77, 1.36, -1.923], [-1.923, 1.36, -1.923], [-13.462, 1.36, -1.923], [-7.693, 0.0, -1.923], [-3.846, 0.0, -1.923], [0.0, 0.0, -1.923], [-11.539, 0.0, -1.923], [-7.693, 4.08, 0.0], [-3.846, 4.08, 0.0], [0.0, 4.08, 0.0], [-11.539, 4.08, 0.0], [-5.77, 2.72, 0.0], [-1.923, 2.72, 0.0], [-13.462, 2.72, 0.0], [-9.616, 2.72, 0.0], [-5.77, 1.36, 1.923], [-1.923, 1.36, 1.923], [-13.462, 1.36, 1.923], [-9.616, 1.36, 1.923], [-3.846, 0.0, 1.923], [0.0, 0.0, 1.923], [-11.539, 0.0, 1.923], [-7.693, 0.0, 1.923], [-3.846, 4.08, 3.846], [0.0, 4.08, 3.846], [-11.539, 4.08, 3.846], [-7.693, 4.08, 3.846], [-1.923, 2.72, 3.846], [-13.462, 2.72, 3.846], [-9.616, 2.72, 3.846], [-5.77, 2.72, 3.846], [-1.926, 1.369, 5.824], [-13.485, 1.349, 5.754], [-9.622, 1.346, 5.728], [-5.758, 1.346, 5.75], [-0.02, -0.016, 5.8], [-11.552, 0.012, 5.745], [-7.692, 0.012, 5.744], [-3.834, -0.016, 5.797], [-9.627, 2.733, 7.6], [-5.793, 2.728, 7.641], [-13.459, 2.73, 7.649], [-11.545, 4.076, 7.639], [-7.707, 4.074, 7.635], [-3.865, 4.075, 7.75], [0.002, 4.082, 7.76], [-1.929, 2.722, 7.797], [-9.631, 1.352, 9.473], [-13.418, 1.395, 9.562], [-5.836, 1.386, 9.547], [-11.528, 5.409, 9.565], [-7.734, 5.41, 9.56], [-3.902, 0.015, 9.67], [-15.347, 0.019, 9.691], [-1.934, 1.636, 9.931], [-9.644, 2.461, 11.509], [-13.388, 2.496, 11.62], [-5.864, 2.506, 11.592], [-1.937, 5.146, 11.715], [-11.353, 4.263, 11.619], [-7.928, 4.257, 11.605], [-4.575, 4.642, 11.799], [-14.681, 4.649, 11.83], [-3.214, 2.355, 11.93], [-0.644, 2.372, 11.951], [-8.037, 1.248, 13.337], [-11.245, 1.258, 13.359], [-4.879, 1.19, 13.601], [-14.379, 1.205, 13.642], [-9.639, 4.024, 13.53], [-6.38, 4.002, 13.57], [-12.885, 4.009, 13.607], [-1.938, 1.291, 13.965], [-3.366, 3.993, 13.951], [-0.507, 4.008, 13.981], [-9.642, 0.407, 14.008], [-6.515, 0.361, 14.126], [-12.755, 0.368, 14.175], [-11.234, 3.048, 14.122], [-8.045, 3.04, 14.091], [-4.956, 2.993, 14.33], [-14.31, 3.009, 14.382], [-3.456, 0.342, 14.506], [-0.421, 0.356, 14.54], [-1.938, 3.043, 14.638], [-8.112, 1.216, 15.292], [-11.195, 1.234, 15.322], [-9.655, 3.937, 15.404], [-5.026, 1.217, 15.561], [-14.256, 1.247, 15.611], [-6.558, 3.922, 15.471], [-12.734, 3.953, 15.517], [-1.943, 1.261, 15.87], [-3.489, 3.968, 15.822], [-0.4, 3.987, 15.853], [-9.661, 0.308, 16.015], [-8.128, 2.986, 16.027], [-11.182, 3.005, 16.072], [-6.619, 0.288, 16.086], [-12.677, 0.319, 16.157], [-5.065, 3.007, 16.246], [-14.213, 3.036, 16.308], [-3.536, 0.341, 16.408], [-0.357, 0.359, 16.448], [-1.947, 3.072, 16.508], [-9.655, 2.076, 16.702], [-8.15, 4.792, 16.703], [-11.158, 4.807, 16.753], [-6.627, 2.071, 16.752], [-12.669, 2.098, 16.837], [-5.103, 4.823, 16.866], [-14.186, 4.85, 16.95], [-3.529, 2.142, 16.992], [-0.365, 2.16, 17.045], [-1.946, 4.894, 17.065], [-12.693, 0.295, 18.098], [-14.218, 3.044, 18.222], [-0.379, 0.336, 18.326], [-1.937, 3.049, 18.366], [-3.506, 0.303, 18.282], [-5.07, 2.99, 18.149], [-6.621, 0.239, 18.021], [-8.152, 2.952, 17.964], [-9.669, 0.242, 17.958], [-11.181, 2.987, 18.012], [-12.676, 2.085, 18.78], [-14.191, 4.846, 18.874], [-0.356, 2.15, 18.95], [-1.942, 4.87, 18.958], [-3.524, 2.118, 18.886], [-5.091, 4.794, 18.772], [-6.634, 2.031, 18.666], [-8.164, 4.734, 18.626], [-9.678, 2.02, 18.638], [-11.176, 4.77, 18.697], [-11.172, 1.121, 19.38], [-12.679, 3.879, 19.453], [-14.202, 1.201, 19.526], [-0.366, 3.954, 19.562], [-1.938, 1.236, 19.542], [-3.518, 3.927, 19.473], [-5.088, 1.16, 19.384], [-6.634, 3.836, 19.316], [-8.158, 1.095, 19.295], [-9.668, 3.817, 19.32], [-12.709, 2.089, 20.714], [-14.225, 4.838, 20.791], [-0.367, 2.127, 20.84], [-1.915, 4.832, 20.833], [-3.478, 2.084, 20.766], [-5.048, 4.77, 20.671], [-6.611, 2.022, 20.588], [-8.156, 4.731, 20.562], [-9.685, 2.024, 20.578], [-11.198, 4.774, 20.636], [-12.702, 3.882, 21.39], [-14.212, 1.194, 21.456], [-0.36, 3.933, 21.477], [-1.916, 1.201, 21.44], [-3.482, 3.893, 21.362], [-5.049, 1.136, 21.275], [-6.61, 3.824, 21.214], [-8.16, 1.086, 21.205], [-9.692, 3.814, 21.243], [-11.202, 1.123, 21.316], [-11.19, 2.921, 21.991], [-12.705, 0.235, 22.07], [-14.224, 2.989, 22.115], [-0.372, 0.288, 22.115], [-1.922, 3.004, 22.061], [-3.488, 0.262, 21.973], [-5.048, 2.95, 21.892], [-6.605, 0.196, 21.848], [-8.146, 2.899, 21.857], [-9.671, 0.179, 21.913], [-12.731, 3.891, 23.334], [-14.236, 1.183, 23.396], [-0.358, 3.912, 23.392], [-1.885, 1.188, 23.341], [-3.45, 3.878, 23.256], [-5.001, 1.142, 23.178], [-6.578, 3.859, 23.134], [-8.152, 1.127, 23.136], [-9.687, 3.848, 23.176], [-11.225, 1.152, 23.255]]}}, {"contact_face": "(101)", "contact_strains_percent": [3.5, -3.7], "area_angstrom2": 83.7, "formula": "H87Si104Ti50", "electron_barrier_eV": 0.47, "hole_barrier_eV": 0.65, "interface_energy_J_per_m2": 0.94, "k_mesh": [6, 2, 1], "largest_force_eV_per_angstrom": 0.098, "relaxation_settled": true, "thickest_mixed_layer_angstrom": 0.0, "contact_atoms": 137, "contact_atoms_over_3.6_angstrom_from_the_semiconductors": 90, "structure_from_the_learned_potential": {"lattice_angstrom": [[0.0, 5.44, 0.0], [-15.386, 0.0, 0.0], [-6.56, 1.229, 37.527]], "species": ["Ti", "Ti", "Ti", "Ti", "Ti", "Ti", "Ti", "Ti", "Ti", "Ti", "H", "H", "H", "H", "H", "H", "H", "H", "H", "H", "H", "H", "H", "H", "H", "H", "H", "H", "H", "H", "Ti", "Ti", "H", "Ti", "Ti", "Ti", "Ti", "Ti", "Ti", "Ti", "Ti", "H", "H", "H", "Si", "Si", "Si", "Si", "Si", "Si", "Si", "Si", "Si", "Si", "Si", "Si", "Si", "Si", "Si", "Si", "Si", "Si", "Si", "Si", "Si", "Si", "Si", "Si", "Si", "Si", "Si", "Si", "Si", "Si", "Si", "Si", "Si", "Si", "Si", "Si", "Si", "Si", "Si", "Si", "Si", "Si", "Si", "Si", "Si", "Si", "Si", "Si", "Si", "Si", "Si", "Si", "Si", "Si", "Si", "Si", "Si", "Si", "Si", "Si", "Si", "Si", "Si", "Si", "Si", "Si", "Si", "Si", "Si", "Si", "Si", "Si", "Si", "Si", "Si", "Si", "Si", "Si", "Si", "Si", "Si", "Si", "Si", "Si", "Si", "Si", "Si", "Si", "Si", "Si", "Si", "Si", "Si", "Si", "Si", "Si", "Si", "Si", "Si", "Si", "Si", "Si", "Si", "Si", "H", "H", "H", "Ti", "Ti", "Ti", "Ti", "Ti", "Ti", "Ti", "Ti", "Ti", "Ti", "H", "H", "H", "H", "H", "H", "H", "H", "H", "H", "H", "H", "H", "H", "H", "H", "H", "H", "H", "H", "Ti", "Ti", "Ti", "Ti", "Ti", "Ti", "Ti", "Ti", "Ti", "Ti", "H", "H", "H", "H", "H", "H", "H", "H", "H", "H", "H", "H", "H", "H", "H", "H", "H", "H", "H", "H", "Ti", "Ti", "Ti", "Ti", "Ti", "Ti", "Ti", "Ti", "Ti", "Ti", "H", "H", "H", "H", "H", "H", "H", "H", "H", "H", "H", "H", "H", "H", "H", "H", "H", "H", "H", "H"], "cartesian_positions_angstrom": [[-3.018, 2.425, -16.257], [-9.185, 2.284, -16.228], [-12.306, 2.397, -16.235], [-10.734, 5.09, -16.236], [-6.136, 2.303, -16.207], [-4.597, 5.111, -16.225], [-1.504, 5.179, -16.208], [-13.827, 5.158, -16.191], [-15.357, 2.458, -16.165], [-7.642, 5.02, -16.159], [-10.711, 3.267, -15.674], [-4.603, 3.287, -15.677], [-1.515, 3.384, -15.534], [-12.26, 0.602, -15.546], [-7.668, 3.212, -15.526], [-13.808, 3.364, -15.523], [-3.066, 0.63, -15.554], [-15.357, 0.668, -15.51], [-9.179, 0.488, -15.47], [-6.126, 0.516, -15.45], [-9.164, 2.198, -14.335], [-10.775, 5.113, -14.343], [-6.134, 2.215, -14.316], [-4.572, 5.097, -14.328], [-2.998, 2.453, -14.324], [-12.331, 2.421, -14.307], [-7.569, 5.024, -14.254], [-13.824, 5.258, -14.244], [-1.507, 5.272, -14.258], [-15.358, 2.565, -14.219], [-4.62, 3.231, -13.801], [-10.702, 3.222, -13.795], [-9.155, 4.136, -13.758], [-1.613, 3.525, -13.616], [-12.242, 0.647, -13.636], [-13.702, 3.511, -13.605], [-3.078, 0.679, -13.64], [-7.641, 3.14, -13.587], [-15.357, 0.723, -13.571], [-9.182, 0.476, -13.5], [-6.081, 0.457, -13.454], [-10.72, 1.492, -13.047], [-4.58, 1.532, -13.004], [-7.642, 1.386, -12.944], [-3.822, 4.435, -11.778], [-11.548, 4.357, -11.753], [-1.232, 2.013, -11.672], [-14.111, 2.018, -11.659], [-15.362, 4.158, -11.655], [-5.837, 3.042, -11.562], [-9.517, 2.924, -11.51], [-7.724, 4.492, -11.421], [-3.838, 0.049, -9.68], [-11.54, 0.017, -9.675], [-5.718, 1.532, -9.685], [-9.655, 1.487, -9.634], [-1.836, 1.242, -9.563], [-13.529, 1.232, -9.553], [-15.378, 5.23, -9.528], [-7.675, 0.242, -9.479], [-3.832, 4.11, -7.737], [-1.934, 2.686, -7.701], [-11.545, 4.099, -7.724], [-13.442, 2.677, -7.693], [-7.681, 4.146, -7.676], [-5.754, 2.782, -7.696], [-9.616, 2.784, -7.68], [-15.379, 3.968, -7.611], [-13.448, 1.343, -5.76], [-9.616, 1.378, -5.779], [-5.76, 1.381, -5.786], [-1.934, 1.347, -5.766], [-11.533, -0.003, -5.777], [-7.687, 0.03, -5.746], [-3.847, -0.003, -5.78], [0.0, -0.008, -5.767], [-11.539, 4.08, -3.846], [-7.693, 4.08, -3.846], [-3.846, 4.08, -3.846], [0.0, 4.08, -3.846], [-9.616, 2.72, -3.846], [-5.77, 2.72, -3.846], [-1.923, 2.72, -3.846], [-13.462, 2.72, -3.846], [-9.616, 1.36, -1.923], [-5.77, 1.36, -1.923], [-1.923, 1.36, -1.923], [-13.462, 1.36, -1.923], [-7.693, 0.0, -1.923], [-3.846, 0.0, -1.923], [0.0, 0.0, -1.923], [-11.539, 0.0, -1.923], [-7.693, 4.08, 0.0], [-3.846, 4.08, 0.0], [0.0, 4.08, 0.0], [-11.539, 4.08, 0.0], [-5.77, 2.72, 0.0], [-1.923, 2.72, 0.0], [-13.462, 2.72, 0.0], [-9.616, 2.72, 0.0], [-5.77, 1.36, 1.923], [-1.923, 1.36, 1.923], [-13.462, 1.36, 1.923], [-9.616, 1.36, 1.923], [-3.846, 0.0, 1.923], [0.0, 0.0, 1.923], [-11.539, 0.0, 1.923], [-7.693, 0.0, 1.923], [-3.846, 4.08, 3.846], [0.0, 4.08, 3.846], [-11.539, 4.08, 3.846], [-7.693, 4.08, 3.846], [-1.923, 2.72, 3.846], [-13.462, 2.72, 3.846], [-9.616, 2.72, 3.846], [-5.77, 2.72, 3.846], [-1.926, 1.368, 5.768], [-13.461, 1.363, 5.781], [-9.619, 1.33, 5.747], [-5.777, 1.363, 5.78], [0.01, 0.014, 5.764], [-11.547, -0.021, 5.786], [-7.693, -0.02, 5.785], [-3.863, 0.014, 5.764], [-1.93, 2.834, 7.609], [-11.552, 4.016, 7.694], [-7.694, 4.017, 7.692], [-9.624, 2.649, 7.68], [-3.871, 4.119, 7.7], [-15.374, 4.119, 7.7], [-5.77, 2.695, 7.731], [-13.477, 2.694, 7.733], [-9.625, 1.112, 9.483], [-1.931, 1.571, 9.525], [-0.082, 0.127, 9.559], [-3.78, 0.127, 9.56], [-7.659, 5.281, 9.671], [-11.59, 5.281, 9.672], [-5.779, 1.324, 9.678], [-13.468, 1.326, 9.683], [-9.627, 2.298, 11.428], [-7.791, 3.792, 11.551], [-11.458, 3.798, 11.556], [-1.93, 2.648, 11.65], [-3.181, 4.793, 11.667], [-0.67, 4.788, 11.669], [-5.769, 2.404, 11.764], [-13.478, 2.4, 11.773], [-9.623, 5.447, 12.902], [-12.682, 5.301, 12.994], [-6.563, 5.304, 12.986], [-11.172, 0.943, 13.432], [-8.076, 0.944, 13.429], [-1.925, 0.643, 13.567], [-9.618, 3.706, 13.561], [-5.053, 0.706, 13.623], [-14.19, 0.702, 13.633], [-0.276, 3.284, 13.606], [-3.576, 3.288, 13.606], [-6.589, 3.602, 13.781], [-12.648, 3.599, 13.791], [-1.93, 4.236, 14.215], [-9.622, 1.858, 14.206], [-3.469, 1.534, 14.243], [-0.388, 1.534, 14.253], [-4.964, 4.367, 14.302], [-14.278, 4.36, 14.312], [-6.551, 1.732, 14.308], [-12.693, 1.727, 14.315], [-11.126, 4.612, 14.3], [-8.114, 4.613, 14.296], [-11.134, 0.884, 15.431], [-8.1, 0.889, 15.427], [-1.929, 0.7, 15.51], [-9.617, 3.636, 15.497], [-5.035, 0.764, 15.537], [-14.206, 0.752, 15.548], [-0.379, 3.43, 15.531], [-3.478, 3.44, 15.527], [-6.573, 3.553, 15.658], [-12.666, 3.543, 15.668], [-9.616, 1.828, 16.107], [-1.927, 4.351, 16.158], [-3.466, 1.646, 16.187], [-0.392, 1.636, 16.197], [-6.565, 1.734, 16.202], [-12.671, 1.721, 16.21], [-11.138, 4.538, 16.188], [-8.096, 4.546, 16.185], [-4.982, 4.413, 16.231], [-14.259, 4.398, 16.241], [-11.147, 2.708, 16.823], [-9.617, 5.485, 16.809], [-14.246, 2.584, 16.864], [-12.712, 5.365, 16.86], [-1.927, 2.563, 16.831], [-0.415, 5.292, 16.855], [-4.99, 2.604, 16.855], [-3.437, 5.304, 16.844], [-8.086, 2.719, 16.822], [-6.523, 5.383, 16.856], [-12.677, 1.728, 18.125], [-11.14, 4.495, 18.104], [-0.386, 1.688, 18.116], [-14.228, 4.413, 18.144], [-3.474, 1.72, 18.104], [-1.929, 4.422, 18.092], [-6.545, 1.765, 18.117], [-5.008, 4.46, 18.131], [-9.602, 1.804, 18.056], [-8.074, 4.517, 18.101], [-14.231, 2.605, 18.776], [-12.694, 5.366, 18.774], [-1.929, 2.631, 18.742], [-0.389, 5.332, 18.773], [-5.006, 2.665, 18.768], [-3.459, 5.37, 18.756], [-8.069, 2.719, 18.733], [-6.534, 5.412, 18.772], [-11.142, 2.691, 18.732], [-9.608, 5.452, 18.728], [-12.695, 3.558, 19.404], [-11.156, 0.887, 19.386], [-0.384, 3.531, 19.398], [-14.236, 0.809, 19.437], [-3.455, 3.572, 19.394], [-1.916, 0.833, 19.39], [-6.531, 3.617, 19.43], [-4.988, 0.872, 19.421], [-9.608, 3.64, 19.367], [-8.07, 0.92, 19.399], [-14.213, 2.587, 20.691], [-12.676, 5.351, 20.681], [-1.936, 2.666, 20.658], [-0.365, 5.345, 20.684], [-5.023, 2.726, 20.683], [-3.476, 5.429, 20.667], [-8.04, 2.748, 20.658], [-6.534, 5.47, 20.687], [-11.124, 2.691, 20.651], [-9.59, 5.462, 20.645]]}, "structure_relaxed_in_r2scan": {"lattice_angstrom": [[0.0, 5.44, 0.0], [-15.386, 0.0, 0.0], [-6.56, 1.293, 37.552]], "species": ["Ti", "Ti", "Ti", "Ti", "Ti", "Ti", "Ti", "Ti", "Ti", "Ti", "H", "H", "H", "H", "H", "H", "H", "H", "H", "H", "H", "H", "H", "H", "H", "H", "H", "H", "H", "H", "Ti", "Ti", "H", "Ti", "Ti", "Ti", "Ti", "Ti", "Ti", "Ti", "Ti", "H", "H", "H", "Si", "Si", "Si", "Si", "Si", "Si", "Si", "Si", "Si", "Si", "Si", "Si", "Si", "Si", "Si", "Si", "Si", "Si", "Si", "Si", "Si", "Si", "Si", "Si", "Si", "Si", "Si", "Si", "Si", "Si", "Si", "Si", "Si", "Si", "Si", "Si", "Si", "Si", "Si", "Si", "Si", "Si", "Si", "Si", "Si", "Si", "Si", "Si", "Si", "Si", "Si", "Si", "Si", "Si", "Si", "Si", "Si", "Si", "Si", "Si", "Si", "Si", "Si", "Si", "Si", "Si", "Si", "Si", "Si", "Si", "Si", "Si", "Si", "Si", "Si", "Si", "Si", "Si", "Si", "Si", "Si", "Si", "Si", "Si", "Si", "Si", "Si", "Si", "Si", "Si", "Si", "Si", "Si", "Si", "Si", "Si", "Si", "Si", "Si", "Si", "Si", "Si", "Si", "Si", "H", "H", "H", "Ti", "Ti", "Ti", "Ti", "Ti", "Ti", "Ti", "Ti", "Ti", "Ti", "H", "H", "H", "H", "H", "H", "H", "H", "H", "H", "H", "H", "H", "H", "H", "H", "H", "H", "H", "H", "Ti", "Ti", "Ti", "Ti", "Ti", "Ti", "Ti", "Ti", "Ti", "Ti", "H", "H", "H", "H", "H", "H", "H", "H", "H", "H", "H", "H", "H", "H", "H", "H", "H", "H", "H", "H", "Ti", "Ti", "Ti", "Ti", "Ti", "Ti", "Ti", "Ti", "Ti", "Ti", "H", "H", "H", "H", "H", "H", "H", "H", "H", "H", "H", "H", "H", "H", "H", "H", "H", "H", "H", "H"], "cartesian_positions_angstrom": [[-3.024, 2.406, -16.255], [-9.188, 2.24, -16.23], [-12.293, 2.384, -16.235], [-10.723, 5.056, -16.234], [-6.125, 2.265, -16.229], [-4.594, 5.081, -16.23], [-1.498, 5.167, -16.223], [-13.828, 5.15, -16.213], [-15.354, 2.449, -16.173], [-7.636, 4.97, -16.169], [-10.702, 3.24, -15.65], [-4.607, 3.261, -15.654], [-1.52, 3.384, -15.538], [-12.262, 0.586, -15.558], [-7.664, 3.166, -15.534], [-13.803, 3.37, -15.529], [-3.06, 0.613, -15.561], [-15.356, 0.664, -15.513], [-9.171, 0.455, -15.506], [-6.13, 0.488, -15.483], [-9.171, 2.214, -14.342], [-10.777, 5.082, -14.331], [-6.138, 2.221, -14.334], [-4.565, 5.072, -14.325], [-3.004, 2.454, -14.313], [-12.34, 2.427, -14.303], [-7.59, 4.973, -14.252], [-13.846, 5.292, -14.252], [-1.487, 5.299, -14.261], [-15.357, 2.593, -14.22], [-4.628, 3.21, -13.783], [-10.719, 3.184, -13.775], [-9.182, 4.102, -13.591], [-1.65, 3.573, -13.616], [-12.251, 0.647, -13.641], [-13.686, 3.566, -13.604], [-3.071, 0.674, -13.641], [-7.643, 3.11, -13.576], [-15.36, 0.767, -13.572], [-9.189, 0.461, -13.507], [-6.091, 0.419, -13.474], [-10.736, 1.472, -12.99], [-4.583, 1.501, -12.972], [-7.642, 1.366, -12.927], [-3.76, 4.432, -11.798], [-11.611, 4.372, -11.787], [-1.248, 2.047, -11.681], [-14.108, 2.047, -11.674], [-15.373, 4.226, -11.682], [-5.842, 3.057, -11.595], [-9.54, 2.925, -11.521], [-7.74, 4.499, -11.441], [-3.836, 0.046, -9.687], [-11.543, 0.006, -9.682], [-5.716, 1.535, -9.708], [-9.657, 1.475, -9.645], [-1.841, 1.268, -9.569], [-13.524, 1.257, -9.566], [-15.378, 5.255, -9.543], [-7.668, 0.23, -9.48], [-3.831, 4.12, -7.734], [-1.936, 2.694, -7.697], [-11.548, 4.103, -7.722], [-13.441, 2.683, -7.692], [-7.68, 4.142, -7.679], [-5.747, 2.778, -7.706], [-9.621, 2.778, -7.689], [-15.379, 3.983, -7.622], [-13.448, 1.346, -5.761], [-9.616, 1.379, -5.782], [-5.759, 1.383, -5.79], [-1.934, 1.351, -5.766], [-11.532, -0.0, -5.777], [-7.686, 0.028, -5.748], [-3.846, -0.0, -5.778], [0.002, -0.005, -5.77], [-11.539, 4.08, -3.846], [-7.693, 4.08, -3.846], [-3.846, 4.08, -3.846], [0.0, 4.08, -3.846], [-9.616, 2.72, -3.846], [-5.77, 2.72, -3.846], [-1.923, 2.72, -3.846], [-13.462, 2.72, -3.846], [-9.616, 1.36, -1.923], [-5.77, 1.36, -1.923], [-1.923, 1.36, -1.923], [-13.462, 1.36, -1.923], [-7.693, 0.0, -1.923], [-3.846, 0.0, -1.923], [0.0, 0.0, -1.923], [-11.539, 0.0, -1.923], [-7.693, 4.08, 0.0], [-3.846, 4.08, 0.0], [0.0, 4.08, 0.0], [-11.539, 4.08, 0.0], [-5.77, 2.72, 0.0], [-1.923, 2.72, 0.0], [-13.462, 2.72, 0.0], [-9.616, 2.72, 0.0], [-5.77, 1.36, 1.923], [-1.923, 1.36, 1.923], [-13.462, 1.36, 1.923], [-9.616, 1.36, 1.923], [-3.846, 0.0, 1.923], [0.0, 0.0, 1.923], [-11.539, 0.0, 1.923], [-7.693, 0.0, 1.923], [-3.846, 4.08, 3.846], [0.0, 4.08, 3.846], [-11.539, 4.08, 3.846], [-7.693, 4.08, 3.846], [-1.923, 2.72, 3.846], [-13.462, 2.72, 3.846], [-9.616, 2.72, 3.846], [-5.77, 2.72, 3.846], [-1.925, 1.36, 5.768], [-13.461, 1.355, 5.776], [-9.619, 1.326, 5.745], [-5.776, 1.355, 5.775], [0.011, 0.006, 5.766], [-11.547, -0.026, 5.788], [-7.691, -0.027, 5.788], [-3.861, 0.007, 5.765], [-1.926, 2.812, 7.62], [-11.556, 4.01, 7.697], [-7.684, 4.009, 7.697], [-9.62, 2.644, 7.678], [-3.869, 4.102, 7.694], [-15.37, 4.102, 7.695], [-5.763, 2.676, 7.728], [-13.476, 2.676, 7.729], [-9.621, 1.106, 9.473], [-1.927, 1.539, 9.54], [-0.074, 0.092, 9.565], [-3.78, 0.092, 9.564], [-7.656, 5.266, 9.685], [-11.587, 5.266, 9.686], [-5.776, 1.316, 9.685], [-13.466, 1.318, 9.687], [-9.624, 2.265, 11.442], [-7.791, 3.756, 11.565], [-11.457, 3.754, 11.567], [-1.928, 2.567, 11.679], [-3.191, 4.747, 11.672], [-0.66, 4.745, 11.674], [-5.704, 2.394, 11.786], [-13.54, 2.392, 11.79], [-9.624, 5.481, 12.883], [-12.684, 5.329, 12.951], [-6.565, 5.331, 12.944], [-11.166, 0.989, 13.437], [-8.082, 0.991, 13.435], [-1.928, 0.587, 13.565], [-9.622, 3.748, 13.547], [-5.051, 0.698, 13.622], [-14.197, 0.699, 13.63], [-0.247, 3.222, 13.606], [-3.613, 3.222, 13.6], [-6.602, 3.626, 13.759], [-12.644, 3.625, 13.766], [-1.93, 4.199, 14.204], [-9.623, 1.895, 14.201], [-3.45, 1.494, 14.235], [-0.411, 1.493, 14.244], [-4.965, 4.356, 14.279], [-14.28, 4.353, 14.289], [-6.539, 1.755, 14.29], [-12.706, 1.753, 14.296], [-11.133, 4.616, 14.304], [-8.111, 4.618, 14.302], [-11.128, 0.904, 15.442], [-8.107, 0.908, 15.44], [-1.929, 0.685, 15.5], [-9.616, 3.669, 15.488], [-5.033, 0.766, 15.533], [-14.211, 0.754, 15.543], [-0.372, 3.41, 15.523], [-3.486, 3.419, 15.515], [-6.578, 3.565, 15.625], [-12.661, 3.556, 15.631], [-9.616, 1.861, 16.113], [-1.93, 4.335, 16.151], [-3.464, 1.634, 16.189], [-0.396, 1.624, 16.198], [-6.569, 1.745, 16.192], [-12.669, 1.733, 16.196], [-11.145, 4.563, 16.191], [-8.089, 4.568, 16.191], [-4.993, 4.408, 16.215], [-14.251, 4.396, 16.228], [-11.154, 2.726, 16.824], [-9.616, 5.496, 16.803], [-14.248, 2.59, 16.861], [-12.716, 5.382, 16.854], [-1.928, 2.555, 16.83], [-0.414, 5.281, 16.846], [-4.991, 2.61, 16.852], [-3.442, 5.293, 16.834], [-8.08, 2.736, 16.828], [-6.52, 5.399, 16.852], [-12.674, 1.748, 18.116], [-11.135, 4.514, 18.107], [-0.385, 1.697, 18.116], [-14.222, 4.427, 18.133], [-3.473, 1.732, 18.105], [-1.929, 4.429, 18.091], [-6.545, 1.79, 18.114], [-5.01, 4.478, 18.122], [-9.599, 1.826, 18.067], [-8.072, 4.538, 18.108], [-14.226, 2.616, 18.778], [-12.687, 5.386, 18.766], [-1.928, 2.64, 18.749], [-0.387, 5.341, 18.77], [-5.004, 2.685, 18.77], [-3.461, 5.383, 18.752], [-8.067, 2.742, 18.752], [-6.533, 5.436, 18.771], [-11.14, 2.707, 18.742], [-9.605, 5.476, 18.73], [-12.693, 3.579, 19.404], [-11.155, 0.906, 19.397], [-0.382, 3.542, 19.406], [-14.233, 0.825, 19.437], [-3.453, 3.592, 19.404], [-1.916, 0.843, 19.4], [-6.528, 3.646, 19.435], [-4.989, 0.898, 19.42], [-9.61, 3.664, 19.386], [-8.066, 0.945, 19.407], [-14.212, 2.619, 20.705], [-12.667, 5.382, 20.685], [-1.938, 2.692, 20.668], [-0.367, 5.366, 20.702], [-5.018, 2.783, 20.69], [-3.475, 5.468, 20.671], [-8.042, 2.799, 20.677], [-6.532, 5.518, 20.694], [-11.118, 2.72, 20.66], [-9.588, 5.497, 20.655]]}}, {"contact_face": "(110)", "contact_strains_percent": [0.4, -1.7], "area_angstrom2": 83.7, "formula": "H90Si108Ti55", "electron_barrier_eV": 0.43, "hole_barrier_eV": 0.69, "interface_energy_J_per_m2": 0.96, "k_mesh": [4, 2, 1], "largest_force_eV_per_angstrom": 0.051, "relaxation_settled": true, "thickest_mixed_layer_angstrom": 0.4, "contact_atoms": 145, "contact_atoms_over_3.6_angstrom_from_the_semiconductors": 90, "structure_from_the_learned_potential": {"lattice_angstrom": [[3.846, 5.44, 0.0], [-11.539, 5.44, 0.0], [5.012, -1.685, 38.519]], "species": ["Ti", "Ti", "Ti", "Ti", "Ti", "Ti", "Ti", "Ti", "Ti", "H", "H", "H", "H", "H", "H", "H", "H", "H", "H", "H", "H", "H", "H", "H", "H", "H", "H", "Ti", "Ti", "Ti", "Ti", "Ti", "Ti", "Ti", "Ti", "Ti", "Si", "Si", "Si", "Si", "Si", "Si", "Si", "Si", "Ti", "Si", "Si", "Si", "Si", "Si", "Si", "Si", "Si", "Si", "Si", "Si", "Si", "Si", "Si", "Si", "Si", "Si", "Si", "Si", "Si", "Si", "Si", "Si", "Si", "Si", "Si", "Si", "Si", "Si", "Si", "Si", "Si", "Si", "Si", "Si", "Si", "Si", "Si", "Si", "Si", "Si", "Si", "Si", "Si", "Si", "Si", "Si", "Si", "Si", "Si", "Si", "Si", "Si", "Si", "Si", "Si", "Si", "Si", "Si", "Si", "Si", "Si", "Si", "Si", "Si", "Si", "Si", "Si", "Si", "Si", "Si", "Si", "Si", "Si", "Si", "Si", "Si", "Si", "Si", "Si", "Si", "Si", "Si", "Si", "Si", "Si", "Si", "Si", "Si", "Si", "Si", "Si", "Si", "Si", "Si", "Si", "Si", "Si", "Si", "Si", "Ti", "Ti", "Ti", "Ti", "Ti", "Ti", "Ti", "Ti", "Ti", "H", "H", "H", "H", "H", "H", "H", "H", "H", "H", "H", "H", "H", "H", "H", "H", "H", "H", "Ti", "Ti", "Ti", "Ti", "Ti", "Ti", "Ti", "Ti", "Ti", "H", "H", "H", "H", "H", "H", "H", "H", "H", "H", "H", "H", "H", "H", "H", "H", "H", "H", "Ti", "Ti", "Ti", "Ti", "Ti", "Ti", "Ti", "Ti", "Ti", "H", "H", "H", "H", "H", "H", "H", "H", "H", "H", "H", "H", "H", "H", "H", "H", "H", "H", "Ti", "Ti", "Ti", "Ti", "Ti", "Ti", "Ti", "Ti", "Ti", "H", "H", "H", "H", "H", "H", "H", "H", "H", "H", "H", "H", "H", "H", "H", "H", "H", "H"], "cartesian_positions_angstrom": [[-2.262, 7.803, -17.782], [0.312, 4.319, -17.785], [-3.076, 1.832, -17.779], [-2.693, 4.84, -17.771], [-0.068, 1.254, -17.742], [-5.741, 5.424, -17.716], [-8.195, 9.12, -17.688], [-5.33, 8.426, -17.669], [-8.693, 6.056, -17.653], [1.815, 4.084, -16.655], [-3.78, 8.021, -16.647], [0.053, 2.832, -16.654], [-5.862, 3.852, -16.636], [-4.213, 5.06, -16.64], [-1.573, 1.649, -16.635], [-2.85, 3.329, -16.634], [-0.751, 7.474, -16.65], [-1.182, 4.635, -16.631], [0.515, 5.811, -16.592], [-2.467, 6.312, -16.59], [3.649, 5.193, -16.545], [-8.874, 4.49, -16.53], [-8.524, 7.617, -16.535], [-7.213, 5.674, -16.492], [-10.159, 6.436, -16.486], [-5.613, 6.901, -16.498], [-6.774, 8.766, -16.406], [2.089, 5.569, -15.521], [-7.346, 4.007, -15.476], [1.493, 2.682, -15.461], [-4.354, 3.503, -15.483], [-4.013, 6.553, -15.465], [-1.377, 3.186, -15.424], [-0.988, 6.072, -15.345], [-10.192, 4.917, -15.229], [-7.214, 7.165, -15.233], [-0.234, 1.389, -13.948], [-5.24, 8.028, -13.853], [-2.198, 7.828, -13.851], [-2.935, 4.883, -13.858], [-8.296, 9.426, -13.823], [0.384, 4.555, -13.79], [-2.92, 1.785, -13.774], [-8.08, 5.206, -13.46], [-5.517, 5.134, -13.394], [-9.478, 6.977, -13.318], [-2.045, 2.592, -11.663], [-5.737, 2.906, -11.592], [-3.72, 4.258, -11.593], [-0.015, 3.885, -11.58], [-5.669, 8.242, -11.535], [-7.756, 9.356, -11.515], [-7.65, 4.242, -11.352], [-9.64, 8.014, -11.26], [-0.036, 5.387, -9.719], [-1.86, 6.883, -9.688], [-1.974, 1.304, -9.689], [3.79, 5.385, -9.658], [-3.774, 5.526, -9.629], [-5.699, 6.854, -9.62], [-7.638, 5.539, -9.461], [-9.662, 6.68, -9.421], [-1.936, 2.687, -7.743], [-0.036, 4.078, -7.73], [-3.8, 4.118, -7.718], [-5.716, 2.751, -7.712], [-7.723, 9.492, -7.706], [-5.743, 8.202, -7.691], [-7.644, 4.088, -7.637], [1.88, 2.715, -7.622], [-5.753, 6.813, -5.778], [-1.904, 6.812, -5.786], [-9.628, 6.782, -5.734], [-1.931, 1.356, -5.787], [-7.677, 5.458, -5.741], [-3.828, 5.452, -5.775], [-11.553, 5.428, -5.78], [-0.008, 5.431, -5.788], [-7.693, 4.08, -3.846], [-3.846, 4.08, -3.846], [-7.693, 9.519, -3.846], [0.0, 4.08, -3.846], [-5.77, 8.159, -3.846], [-5.77, 2.72, -3.846], [-9.616, 8.159, -3.846], [-1.923, 2.72, -3.846], [-5.77, 6.8, -1.923], [-1.923, 6.8, -1.923], [-9.616, 6.8, -1.923], [-1.923, 1.36, -1.923], [-7.693, 5.44, -1.923], [-3.846, 5.44, -1.923], [-11.539, 5.44, -1.923], [0.0, 5.44, -1.923], [-7.693, 4.08, 0.0], [-3.846, 4.08, 0.0], [-7.693, 9.519, 0.0], [0.0, 4.08, 0.0], [-5.77, 8.159, 0.0], [-5.77, 2.72, 0.0], [-9.616, 8.159, 0.0], [-1.923, 2.72, 0.0], [-5.77, 6.8, 1.923], [-1.923, 6.8, 1.923], [-9.616, 6.8, 1.923], [-1.923, 1.36, 1.923], [-7.693, 5.44, 1.923], [-3.846, 5.44, 1.923], [-11.539, 5.44, 1.923], [0.0, 5.44, 1.923], [-7.693, 4.08, 3.846], [-3.846, 4.08, 3.846], [-7.693, 9.519, 3.846], [0.0, 4.08, 3.846], [-5.77, 8.159, 3.846], [-5.77, 2.72, 3.846], [-9.616, 8.159, 3.846], [-1.923, 2.72, 3.846], [-5.806, 6.716, 5.655], [-1.886, 6.866, 5.791], [-9.582, 6.753, 5.765], [-1.98, 1.312, 5.765], [-7.71, 5.382, 5.778], [-3.796, 5.543, 5.648], [-11.557, 5.455, 5.8], [-0.046, 5.442, 5.844], [-3.774, 4.198, 7.488], [-5.78, 8.124, 7.456], [-7.646, 9.53, 7.71], [-0.196, 5.199, 8.277], [0.093, 2.925, 8.419], [-1.832, 8.307, 7.678], [-2.119, 2.525, 7.766], [-7.734, 3.993, 7.683], [-9.212, 7.811, 7.826], [-4.179, 5.282, 9.507], [-5.639, 7.048, 9.494], [1.2, 5.178, 10.174], [-7.628, 10.098, 10.008], [-2.425, 2.234, 10.116], [-8.206, 6.917, 9.889], [-5.263, 2.766, 10.015], [0.558, 1.754, 10.32], [-4.497, 9.57, 9.979], [-1.797, 5.584, 10.024], [-3.422, 7.333, 11.381], [-6.385, 5.073, 11.35], [-9.232, 8.654, 11.67], [-0.629, 3.701, 11.529], [-6.368, 8.237, 11.534], [-9.575, 5.611, 11.673], [2.731, 6.196, 11.895], [-3.511, 4.143, 11.614], [-0.293, 6.703, 11.805], [-3.0, 8.909, 12.564], [-6.42, 6.56, 12.614], [-7.976, 5.29, 12.67], [-4.796, 7.747, 12.642], [-3.454, 5.826, 12.642], [-1.898, 7.08, 12.731], [-5.087, 4.622, 12.673], [-11.08, 5.878, 12.895], [-7.748, 8.344, 12.824], [0.809, 3.46, 12.846], [-9.408, 7.129, 12.838], [2.521, 4.638, 12.932], [-0.481, 5.159, 12.866], [-0.87, 2.318, 12.912], [-6.004, 9.57, 12.816], [1.206, 6.47, 12.957], [-3.875, 2.788, 12.873], [-2.086, 4.002, 12.831], [-4.941, 6.19, 13.797], [-4.448, 9.212, 13.834], [-5.433, 3.158, 13.873], [-7.867, 6.771, 13.893], [-2.011, 5.574, 13.923], [0.641, 1.96, 14.019], [-7.475, 9.807, 14.008], [0.994, 4.939, 14.043], [-2.385, 2.561, 14.033], [-0.526, 5.278, 15.118], [-0.88, 2.25, 15.141], [2.543, 4.66, 15.123], [-3.504, 5.89, 15.048], [-3.942, 2.865, 15.082], [-6.38, 6.475, 15.031], [-3.025, 8.904, 15.039], [-9.359, 7.071, 15.08], [-5.928, 9.494, 15.052], [-1.769, 7.094, 15.049], [-2.182, 4.086, 15.11], [1.225, 6.475, 15.149], [-4.714, 7.695, 14.992], [-5.146, 4.679, 14.999], [-7.703, 8.269, 15.082], [-8.101, 5.261, 15.028], [0.81, 3.446, 15.164], [-11.121, 5.876, 15.139], [-3.691, 4.384, 16.211], [-0.296, 6.798, 16.238], [-0.704, 3.772, 16.266], [-6.616, 4.971, 16.178], [-3.25, 7.4, 16.188], [-9.588, 5.56, 16.207], [-6.185, 7.984, 16.181], [2.74, 6.176, 16.26], [-9.203, 8.579, 16.236], [-2.21, 4.069, 17.392], [1.217, 6.48, 17.378], [0.82, 3.453, 17.368], [-5.158, 4.68, 17.372], [-1.779, 7.096, 17.379], [-8.093, 5.27, 17.339], [-4.713, 7.699, 17.353], [-11.108, 5.87, 17.344], [-7.681, 8.286, 17.335], [-3.453, 5.892, 17.351], [-3.889, 2.867, 17.367], [-0.501, 5.287, 17.388], [-6.403, 6.478, 17.334], [-2.986, 8.903, 17.338], [-9.414, 7.068, 17.362], [-5.975, 9.49, 17.344], [-0.908, 2.249, 17.395], [2.517, 4.656, 17.38], [-5.36, 3.167, 18.522], [-1.995, 5.585, 18.534], [-2.417, 2.547, 18.537], [-4.468, 9.21, 18.485], [-4.924, 6.2, 18.511], [-7.492, 9.802, 18.471], [-7.9, 6.785, 18.477], [0.996, 4.965, 18.516], [0.613, 1.941, 18.498], [-3.896, 2.838, 19.709], [-0.502, 5.253, 19.671], [-0.897, 2.222, 19.641], [-2.991, 8.925, 19.66], [-3.46, 5.898, 19.706], [-5.973, 9.54, 19.586], [-6.412, 6.526, 19.634], [2.528, 4.638, 19.593], [-9.405, 7.087, 19.603], [-5.118, 4.683, 19.647], [-1.745, 7.093, 19.663], [-2.218, 4.061, 19.67], [-8.094, 5.284, 19.621], [-4.682, 7.717, 19.648], [-11.122, 5.86, 19.621], [-7.717, 8.301, 19.611], [1.2, 6.464, 19.672], [0.787, 3.444, 19.651]]}, "structure_relaxed_in_r2scan": {"lattice_angstrom": [[3.846, 5.44, 0.0], [-11.539, 5.44, 0.0], [5.078, -1.63, 38.491]], "species": ["Ti", "Ti", "Ti", "Ti", "Ti", "Ti", "Ti", "Ti", "Ti", "H", "H", "H", "H", "H", "H", "H", "H", "H", "H", "H", "H", "H", "H", "H", "H", "H", "H", "Ti", "Ti", "Ti", "Ti", "Ti", "Ti", "Ti", "Ti", "Ti", "Si", "Si", "Si", "Si", "Si", "Si", "Si", "Si", "Ti", "Si", "Si", "Si", "Si", "Si", "Si", "Si", "Si", "Si", "Si", "Si", "Si", "Si", "Si", "Si", "Si", "Si", "Si", "Si", "Si", "Si", "Si", "Si", "Si", "Si", "Si", "Si", "Si", "Si", "Si", "Si", "Si", "Si", "Si", "Si", "Si", "Si", "Si", "Si", "Si", "Si", "Si", "Si", "Si", "Si", "Si", "Si", "Si", "Si", "Si", "Si", "Si", "Si", "Si", "Si", "Si", "Si", "Si", "Si", "Si", "Si", "Si", "Si", "Si", "Si", "Si", "Si", "Si", "Si", "Si", "Si", "Si", "Si", "Si", "Si", "Si", "Si", "Si", "Si", "Si", "Si", "Si", "Si", "Si", "Si", "Si", "Si", "Si", "Si", "Si", "Si", "Si", "Si", "Si", "Si", "Si", "Si", "Si", "Si", "Si", "Ti", "Ti", "Ti", "Ti", "Ti", "Ti", "Ti", "Ti", "Ti", "H", "H", "H", "H", "H", "H", "H", "H", "H", "H", "H", "H", "H", "H", "H", "H", "H", "H", "Ti", "Ti", "Ti", "Ti", "Ti", "Ti", "Ti", "Ti", "Ti", "H", "H", "H", "H", "H", "H", "H", "H", "H", "H", "H", "H", "H", "H", "H", "H", "H", "H", "Ti", "Ti", "Ti", "Ti", "Ti", "Ti", "Ti", "Ti", "Ti", "H", "H", "H", "H", "H", "H", "H", "H", "H", "H", "H", "H", "H", "H", "H", "H", "H", "H", "Ti", "Ti", "Ti", "Ti", "Ti", "Ti", "Ti", "Ti", "Ti", "H", "H", "H", "H", "H", "H", "H", "H", "H", "H", "H", "H", "H", "H", "H", "H", "H", "H"], "cartesian_positions_angstrom": [[-2.339, 7.78, -17.779], [0.26, 4.261, -17.752], [-3.154, 1.803, -17.767], [-2.743, 4.793, -17.782], [-0.155, 1.226, -17.689], [-5.782, 5.388, -17.684], [-8.27, 9.097, -17.649], [-5.388, 8.401, -17.643], [-8.76, 6.04, -17.607], [1.748, 4.036, -16.584], [-3.845, 7.994, -16.623], [-0.018, 2.793, -16.605], [-5.925, 3.817, -16.619], [-4.251, 5.031, -16.623], [-1.658, 1.615, -16.604], [-2.908, 3.295, -16.633], [-0.828, 7.454, -16.648], [-1.252, 4.553, -16.62], [0.443, 5.772, -16.594], [-2.535, 6.274, -16.616], [3.554, 5.179, -16.504], [-8.923, 4.454, -16.517], [-8.611, 7.614, -16.496], [-7.265, 5.621, -16.486], [-10.231, 6.433, -16.466], [-5.641, 6.867, -16.482], [-6.83, 8.746, -16.387], [1.986, 5.564, -15.496], [-7.404, 3.968, -15.459], [1.396, 2.64, -15.394], [-4.396, 3.471, -15.483], [-4.033, 6.514, -15.448], [-1.454, 3.136, -15.37], [-1.092, 6.013, -15.396], [-10.208, 4.948, -15.241], [-7.285, 7.097, -15.266], [-0.394, 1.272, -13.713], [-5.335, 7.972, -13.858], [-2.228, 7.794, -13.857], [-2.984, 4.844, -13.837], [-8.324, 9.451, -13.834], [0.311, 4.526, -13.761], [-3.096, 1.742, -13.814], [-8.104, 5.201, -13.462], [-5.546, 5.019, -13.417], [-9.539, 6.934, -13.302], [-1.951, 2.486, -11.749], [-5.761, 2.872, -11.585], [-3.697, 4.172, -11.597], [-0.009, 3.902, -11.532], [-5.687, 8.242, -11.531], [-7.773, 9.364, -11.52], [-7.664, 4.241, -11.339], [-9.644, 8.002, -11.239], [-0.024, 5.401, -9.696], [-1.874, 6.865, -9.681], [-1.953, 1.313, -9.695], [3.774, 5.359, -9.646], [-3.788, 5.495, -9.658], [-5.707, 6.844, -9.628], [-7.65, 5.538, -9.455], [-9.684, 6.665, -9.409], [-1.936, 2.69, -7.751], [-0.037, 4.085, -7.723], [-3.806, 4.115, -7.728], [-5.724, 2.742, -7.716], [-7.728, 9.474, -7.706], [-5.744, 8.19, -7.699], [-7.649, 4.087, -7.635], [1.869, 2.706, -7.619], [-5.754, 6.813, -5.78], [-1.908, 6.812, -5.785], [-9.636, 6.779, -5.732], [-1.932, 1.359, -5.793], [-7.68, 5.455, -5.74], [-3.831, 5.444, -5.779], [-11.558, 5.418, -5.783], [-0.01, 5.43, -5.782], [-7.693, 4.08, -3.846], [-3.846, 4.08, -3.846], [-7.693, 9.519, -3.846], [0.0, 4.08, -3.846], [-5.77, 8.159, -3.846], [-5.77, 2.72, -3.846], [-9.616, 8.159, -3.846], [-1.923, 2.72, -3.846], [-5.77, 6.8, -1.923], [-1.923, 6.8, -1.923], [-9.616, 6.8, -1.923], [-1.923, 1.36, -1.923], [-7.693, 5.44, -1.923], [-3.846, 5.44, -1.923], [-11.539, 5.44, -1.923], [0.0, 5.44, -1.923], [-7.693, 4.08, 0.0], [-3.846, 4.08, 0.0], [-7.693, 9.519, 0.0], [0.0, 4.08, 0.0], [-5.77, 8.159, 0.0], [-5.77, 2.72, 0.0], [-9.616, 8.159, 0.0], [-1.923, 2.72, 0.0], [-5.77, 6.8, 1.923], [-1.923, 6.8, 1.923], [-9.616, 6.8, 1.923], [-1.923, 1.36, 1.923], [-7.693, 5.44, 1.923], [-3.846, 5.44, 1.923], [-11.539, 5.44, 1.923], [0.0, 5.44, 1.923], [-7.693, 4.08, 3.846], [-3.846, 4.08, 3.846], [-7.693, 9.519, 3.846], [0.0, 4.08, 3.846], [-5.77, 8.159, 3.846], [-5.77, 2.72, 3.846], [-9.616, 8.159, 3.846], [-1.923, 2.72, 3.846], [-5.812, 6.727, 5.664], [-1.883, 6.878, 5.797], [-9.561, 6.755, 5.732], [-1.993, 1.318, 5.764], [-7.706, 5.372, 5.767], [-3.796, 5.549, 5.656], [-11.552, 5.48, 5.778], [-0.047, 5.428, 5.835], [-3.776, 4.211, 7.503], [-5.765, 8.146, 7.46], [-7.613, 9.592, 7.699], [-0.175, 5.136, 8.27], [0.148, 2.855, 8.234], [-1.83, 8.307, 7.696], [-2.126, 2.516, 7.772], [-7.729, 4.02, 7.694], [-9.134, 7.84, 7.761], [-4.189, 5.311, 9.53], [-5.635, 7.078, 9.521], [1.19, 5.146, 10.188], [-7.642, 10.171, 10.019], [-2.352, 2.25, 10.145], [-8.23, 6.967, 9.906], [-5.344, 2.752, 10.057], [0.467, 1.887, 10.275], [-4.47, 9.647, 10.004], [-1.77, 5.522, 10.063], [-3.49, 7.278, 11.419], [-6.374, 5.165, 11.394], [-9.257, 8.712, 11.676], [-0.653, 3.754, 11.699], [-6.374, 8.292, 11.545], [-9.624, 5.714, 11.666], [2.734, 6.232, 11.9], [-3.546, 4.145, 11.632], [-0.277, 6.69, 11.795], [-3.021, 8.934, 12.578], [-6.434, 6.625, 12.647], [-8.033, 5.358, 12.68], [-4.815, 7.8, 12.666], [-3.467, 5.818, 12.684], [-1.872, 7.077, 12.751], [-5.102, 4.64, 12.692], [-11.094, 5.932, 12.91], [-7.75, 8.391, 12.829], [0.82, 3.496, 12.916], [-9.424, 7.187, 12.849], [2.526, 4.686, 12.941], [-0.481, 5.221, 12.92], [-0.89, 2.313, 12.964], [-5.997, 9.636, 12.794], [1.215, 6.49, 12.969], [-3.904, 2.792, 12.866], [-2.146, 4.036, 12.885], [-4.952, 6.224, 13.801], [-4.451, 9.265, 13.841], [-5.45, 3.173, 13.875], [-7.889, 6.82, 13.903], [-2.022, 5.604, 13.954], [0.636, 1.992, 14.061], [-7.471, 9.844, 14.015], [1.012, 4.979, 14.077], [-2.42, 2.583, 14.063], [-0.521, 5.308, 15.144], [-0.898, 2.287, 15.167], [2.552, 4.692, 15.148], [-3.512, 5.919, 15.055], [-3.958, 2.898, 15.106], [-6.397, 6.516, 15.026], [-3.033, 8.937, 15.043], [-9.371, 7.108, 15.108], [-5.937, 9.528, 15.062], [-1.778, 7.122, 15.06], [-2.2, 4.113, 15.125], [1.214, 6.511, 15.176], [-4.722, 7.736, 14.981], [-5.154, 4.704, 14.992], [-7.698, 8.312, 15.086], [-8.107, 5.307, 15.03], [0.806, 3.486, 15.183], [-11.125, 5.907, 15.153], [-3.708, 4.419, 16.221], [-0.314, 6.834, 16.259], [-0.719, 3.808, 16.285], [-6.609, 5.001, 16.172], [-3.262, 7.429, 16.19], [-9.585, 5.588, 16.215], [-6.177, 8.012, 16.182], [2.733, 6.207, 16.281], [-9.197, 8.611, 16.25], [-2.222, 4.111, 17.411], [1.208, 6.52, 17.398], [0.815, 3.485, 17.38], [-5.166, 4.709, 17.385], [-1.79, 7.134, 17.402], [-8.093, 5.292, 17.343], [-4.714, 7.726, 17.365], [-11.112, 5.895, 17.354], [-7.676, 8.309, 17.342], [-3.46, 5.925, 17.356], [-3.906, 2.904, 17.379], [-0.512, 5.324, 17.402], [-6.396, 6.507, 17.324], [-2.992, 8.935, 17.335], [-9.41, 7.096, 17.36], [-5.967, 9.519, 17.34], [-0.92, 2.286, 17.401], [2.519, 4.688, 17.385], [-5.371, 3.203, 18.544], [-2.006, 5.618, 18.558], [-2.429, 2.592, 18.544], [-4.462, 9.237, 18.492], [-4.927, 6.222, 18.522], [-7.48, 9.821, 18.465], [-7.882, 6.802, 18.469], [0.991, 4.996, 18.517], [0.608, 1.966, 18.489], [-3.898, 2.878, 19.727], [-0.499, 5.28, 19.684], [-0.902, 2.262, 19.637], [-2.997, 8.958, 19.682], [-3.468, 5.932, 19.725], [-5.98, 9.548, 19.597], [-6.415, 6.534, 19.644], [2.531, 4.663, 19.586], [-9.404, 7.101, 19.585], [-5.133, 4.718, 19.674], [-1.752, 7.13, 19.682], [-2.209, 4.093, 19.693], [-8.101, 5.316, 19.618], [-4.682, 7.737, 19.646], [-11.129, 5.887, 19.603], [-7.695, 8.32, 19.597], [1.197, 6.501, 19.659], [0.796, 3.471, 19.633]]}}], "notes_on_the_results": {"notes": ["the search could add or remove atoms at the chemical potentials given, as if from a reservoir, and the interface energy includes what that gained; had the two crystals been their only source, with pure elements left over, the same cells would give 1.65 J/m², or less if those elements reacted in turn", "the learned potential has this contact's own cell up to 6% from r²SCAN's, so its choice of cells, and the strain energy that the interface energy rests on, are less sure"]}, "run_times": ["structure search with the learned potential PET-MAD, 8 runs (126 to 274 atoms): 640 to 1,891 s each on 16 vCPUs (AMD EPYC).", "r²SCAN relaxation in our DFT code, 4 runs (241 to 274 atoms): 197 to 924 s each on 16 vCPUs (AMD EPYC, Intel Xeon).", "r²SCAN single point in our DFT code (251 atoms): 2,814 s on 16 vCPUs (Intel Xeon).", "r²SCAN single point in our DFT code, 3 runs (241 to 274 atoms): 140 to 314 s each on 16 vCPUs (AMD EPYC, Intel Xeon)."]}